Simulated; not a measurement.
{"material": "Ca in Cu at 550 K", "family": "solutes at the grain boundaries of a chip's metals", "design": {"metal": "Cu", "solute": "Ca", "kelvin": 550}, "subject": "A solute's segregation to high-angle grain boundaries of a metal", "method": "The DFT code: r²SCAN with PAW at 420 eV and Gaussian smearing of 0.2 eV, extrapolated to none, with spin where the host is Ni, and a starting spin on solutes that may keep one. One solute lies in a cube of 108 atoms, or at one of three high-angle boundaries in a periodic bicrystal of 88 to 100. The learned potential PET-OMat (or PET-MAD, for O and F in Ni) picks up to four sites at each, and DFT relaxes them. The boundaries' widths, the harmonic vibrations and the thermal expansion come from such a potential. White and Coghlan's isotherm combines the sites. Each energy is corrected, from DFT's stress, for the strain that the cell would release if the grain could swell or the boundary widen. The boundary's stiffness is the potential's.", "check_against_measurements": {"summary": "Fourteen pairs, eleven in Cu or Ni and one each in Al, Pt and Nb, were compared with tracer diffusion, Auger spectra, microanalysis and boundary energies (among them Divinski and co-workers' on Ag, Bi, Ge and Ni in Cu), whose methods can differ by 0.3 eV, and by 0.9 for Fe in Cu. The change between two solutes, which was tested only in Cu and Ni, was 0.28 eV off, against 0.46 for predicting no change (in Cu alone, 0.27 against 0.34), with 17 of 18 large changes in the right direction, and our values were on average 0.2 eV too strong, and up to 0.5, or 0.7 for Co in Nb, a metal that isn't offered because one of our boundaries in it is unsound. The measured values were about 0.6 of ours, so the error grows with the strength, and none stronger than −1.1 eV was checked outside Fe. In Fe, which isn't offered, ten pairs did worse than predicting no change (0.55 against 0.35). Six more pairs, whose measurements are probably only bounds, came out 0.2 to 0.7 eV stronger than those, and nothing checks a solute in Ag, the deepest site or the added volume. The clean boundaries' energies, which the reports print, failed a check against hot metals (0.92 J/m² in Cu, against 0.63).", "properties": {"free energy of segregation to the boundaries": {"bar": "missed, with an error in a change of 0.28 eV on the fourteen pairs that we picked after seeing the measurements and before calculating, which is just at the bar and beats the 0.46 of predicting no change, and of 0.47 eV, with 12 of 18 large changes in the right direction, under the rules as first written, where predicting no change gives 0.39", "least_change_taken_as_resolved": "0.55 eV"}}, "failed": {"a clean boundary's energy": "an error in a change of 0.60 in the logarithm, against a bar of 0.30 and 0.50 for predicting no change"}}, "limits": "Three ordered boundaries stand for a polycrystal's. The sites fill independently, so solutes neither attract nor repel one another, beyond their own images 7 to 10 Å away. Whether the solute would dissolve or precipitate isn't tested. A site is set aside if the boundary rebuilds around it and stays so without the solute. In the small cell one grain can slide about 1 Å towards a solute. Such sites are kept, and their number is rough. A solute with no preference comes out near −0.05 eV, since the sites that are counted can make several monolayers. A solute with spin starts from one state in each cell, and no lower one is sought. In test cells of non-magnetic metals, of which only Cu's had a grain boundary, other starts lowered none by more than 0.13 eV, except Co in Au (0.7 eV).", "values": [{"property": "volume that one dissolved atom adds", "value": 14.247, "unit": "Å³"}, {"property": "free energy of segregation to the boundaries", "value": -1.345, "unit": "eV"}, {"property": "segregation energy at the deepest site that was calculated", "value": -1.507, "unit": "eV"}], "free_energy_of_segregation_eV_by_kelvin": {"400": -1.38, "500": -1.356, "600": -1.336, "700": -1.32, "800": -1.307, "900": -1.297}, "report": "Cu is fcc here, with a = 3.577 Å and a bulk modulus of 163 GPa.\nIn the grain, Ca (in place of one Cu, 12 neighbours at 2.66 Å and the next at 3.55) changes the volume by +14.25 Å³, or +125% of one Cu atom's. The learned potential PET-OMat relaxed that cell, and r²SCAN's forces on it were too small to ask for a further step.\nThe energy to move one Ca from the grain to each site, without vibrations, so that a negative one attracts it. The learned potential PET-OMat picked and first relaxed these sites, and r²SCAN in the DFT code relaxed them further wherever its forces asked for that. A site's number names a place in that clean boundary, and is the same for every solute in this metal. Its count can take in other sites that are nearly alike.\n  Σ5(210) tilt, clean 1.04 J/m² at 0 K:\n    -1.51 eV, counted as 7.0 sites/nm² (in place of one Cu, 0.0 Å from site 3, 12 neighbours at 2.77–2.83 Å and the next at 3.46)\n    -1.49 eV, counted as 14.0 sites/nm² (in place of one Cu, 0.6 Å from site 2, 15 neighbours at 2.65–3.11 Å and the next at 3.60)\n    -0.97 eV, counted as 7.0 sites/nm² (in place of one Cu, 0.7 Å from site 1, with like sites only 2.27 Å apart, 13 neighbours at 2.43–3.33 Å and the next at 3.62)\n    Sites set aside, since the metal stayed rebuilt in the potential once the solute was gone: 4.\n  Σ9(221) tilt, clean 0.86 J/m² at 0 K:\n    -1.19 eV, counted as 5.2 sites/nm² (in place of one Cu, 0.6 Å from site 3, with like sites only 2.53 Å apart, 17 neighbours at 2.53–3.47 Å and the next at 3.78)\n    -1.12 eV, counted as 5.2 sites/nm² (in place of one Cu, 0.5 Å from site 4, with like sites only 2.53 Å apart, 17 neighbours at 2.53–3.46 Å and the next at 3.78)\n    -0.73 eV, counted as 5.2 sites/nm² (in place of one Cu, 0.4 Å from site 6, with like sites only 2.53 Å apart, 13 neighbours at 2.61–3.03 Å and the next at 3.61)\n    Sites set aside, since the metal stayed rebuilt in the potential once the solute was gone: 4.\n  Σ5(100) twist, clean 0.87 J/m² at 0 K:\n    -1.27 eV, counted as 25.0 sites/nm² (in place of one Cu, 0.6 Å from site 3, with like sites only 2.49 Å apart, 13 neighbours at 2.64–3.14 Å and the next at 3.41)\n    -1.26 eV, counted as 6.3 sites/nm² (in place of one Cu, 0.0 Å from site 2, 12 neighbours at 2.75–2.83 Å and the next at 3.39)\n    -1.23 eV, counted as 6.3 sites/nm² (in place of one Cu, 0.2 Å from site 4, 12 neighbours at 2.75–2.80 Å and the next at 3.40)\nTo the three boundaries together, at 550 K and a quarter of a monolayer, the free energy of segregation is -1.35 eV. It would be -1.42 without the vibrations and thermal expansion, which are the learned potential's, on the structures that it relaxed.", "cells": [{"cell": "clean grain", "dft_version": "0.2.0", "k_mesh": [6, 6, 6], "energy_eV": -716173.368090774, "stress_GPa": [[-0.0239, 0.0, -0.0], [0.0, -0.0239, -0.0], [-0.0, -0.0, -0.0239]], "total_site_moment_bohr_magnetons": 0.0, "start_made_by": "the ideal lattice", "start_angstrom": {"symbols": ["Cu", "Cu", "Cu", "Cu", "Cu", "Cu", "Cu", "Cu", "Cu", "Cu", "Cu", "Cu", "Cu", "Cu", "Cu", "Cu", "Cu", "Cu", "Cu", "Cu", "Cu", "Cu", "Cu", "Cu", "Cu", "Cu", "Cu", "Cu", "Cu", "Cu", "Cu", "Cu", "Cu", "Cu", "Cu", "Cu", "Cu", "Cu", "Cu", "Cu", "Cu", "Cu", "Cu", "Cu", "Cu", "Cu", "Cu", "Cu", "Cu", "Cu", "Cu", "Cu", "Cu", "Cu", "Cu", "Cu", "Cu", "Cu", "Cu", "Cu", "Cu", "Cu", "Cu", "Cu", "Cu", "Cu", "Cu", "Cu", "Cu", "Cu", "Cu", "Cu", "Cu", "Cu", "Cu", "Cu", "Cu", "Cu", "Cu", "Cu", "Cu", "Cu", "Cu", "Cu", "Cu", "Cu", "Cu", "Cu", "Cu", "Cu", "Cu", "Cu", "Cu", "Cu", "Cu", "Cu", "Cu", "Cu", "Cu", "Cu", "Cu", "Cu", "Cu", "Cu", "Cu", "Cu", "Cu", "Cu"], "cell": [[10.7304, 0.0, 0.0], [0.0, 10.7304, 0.0], [0.0, 0.0, 10.7304]], "positions": [[0.0, 0.0, 0.0], [0.0, 1.7884, 1.7884], [1.7884, 0.0, 1.7884], [1.7884, 1.7884, 0.0], [0.0, 0.0, 3.5768], [0.0, 1.7884, 5.3652], [1.7884, 0.0, 5.3652], [1.7884, 1.7884, 3.5768], [0.0, 0.0, 7.1536], [0.0, 1.7884, 8.942], [1.7884, 0.0, 8.942], [1.7884, 1.7884, 7.1536], [0.0, 3.5768, 0.0], [0.0, 5.3652, 1.7884], [1.7884, 3.5768, 1.7884], [1.7884, 5.3652, 0.0], [0.0, 3.5768, 3.5768], [0.0, 5.3652, 5.3652], [1.7884, 3.5768, 5.3652], [1.7884, 5.3652, 3.5768], [0.0, 3.5768, 7.1536], [0.0, 5.3652, 8.942], [1.7884, 3.5768, 8.942], [1.7884, 5.3652, 7.1536], [0.0, 7.1536, 0.0], [0.0, 8.942, 1.7884], [1.7884, 7.1536, 1.7884], [1.7884, 8.942, 0.0], [0.0, 7.1536, 3.5768], [0.0, 8.942, 5.3652], [1.7884, 7.1536, 5.3652], [1.7884, 8.942, 3.5768], [0.0, 7.1536, 7.1536], [0.0, 8.942, 8.942], [1.7884, 7.1536, 8.942], [1.7884, 8.942, 7.1536], [3.5768, 0.0, 0.0], [3.5768, 1.7884, 1.7884], [5.3652, 0.0, 1.7884], [5.3652, 1.7884, 0.0], [3.5768, 0.0, 3.5768], [3.5768, 1.7884, 5.3652], [5.3652, 0.0, 5.3652], [5.3652, 1.7884, 3.5768], [3.5768, 0.0, 7.1536], [3.5768, 1.7884, 8.942], [5.3652, 0.0, 8.942], [5.3652, 1.7884, 7.1536], [3.5768, 3.5768, 0.0], [3.5768, 5.3652, 1.7884], [5.3652, 3.5768, 1.7884], [5.3652, 5.3652, 0.0], [3.5768, 3.5768, 3.5768], [3.5768, 5.3652, 5.3652], [5.3652, 3.5768, 5.3652], [5.3652, 5.3652, 3.5768], [3.5768, 3.5768, 7.1536], [3.5768, 5.3652, 8.942], [5.3652, 3.5768, 8.942], [5.3652, 5.3652, 7.1536], [3.5768, 7.1536, 0.0], [3.5768, 8.942, 1.7884], [5.3652, 7.1536, 1.7884], [5.3652, 8.942, 0.0], [3.5768, 7.1536, 3.5768], [3.5768, 8.942, 5.3652], [5.3652, 7.1536, 5.3652], [5.3652, 8.942, 3.5768], [3.5768, 7.1536, 7.1536], [3.5768, 8.942, 8.942], [5.3652, 7.1536, 8.942], [5.3652, 8.942, 7.1536], [7.1536, 0.0, 0.0], [7.1536, 1.7884, 1.7884], [8.942, 0.0, 1.7884], [8.942, 1.7884, 0.0], [7.1536, 0.0, 3.5768], [7.1536, 1.7884, 5.3652], [8.942, 0.0, 5.3652], [8.942, 1.7884, 3.5768], [7.1536, 0.0, 7.1536], [7.1536, 1.7884, 8.942], [8.942, 0.0, 8.942], [8.942, 1.7884, 7.1536], [7.1536, 3.5768, 0.0], [7.1536, 5.3652, 1.7884], [8.942, 3.5768, 1.7884], [8.942, 5.3652, 0.0], [7.1536, 3.5768, 3.5768], [7.1536, 5.3652, 5.3652], [8.942, 3.5768, 5.3652], [8.942, 5.3652, 3.5768], [7.1536, 3.5768, 7.1536], [7.1536, 5.3652, 8.942], [8.942, 3.5768, 8.942], [8.942, 5.3652, 7.1536], [7.1536, 7.1536, 0.0], [7.1536, 8.942, 1.7884], [8.942, 7.1536, 1.7884], [8.942, 8.942, 0.0], [7.1536, 7.1536, 3.5768], [7.1536, 8.942, 5.3652], [8.942, 7.1536, 5.3652], [8.942, 8.942, 3.5768], [7.1536, 7.1536, 7.1536], [7.1536, 8.942, 8.942], [8.942, 7.1536, 8.942], [8.942, 8.942, 7.1536]]}, "relaxed_by_dft_angstrom": {"symbols": ["Cu", "Cu", "Cu", "Cu", "Cu", "Cu", "Cu", "Cu", "Cu", "Cu", "Cu", "Cu", "Cu", "Cu", "Cu", "Cu", "Cu", "Cu", "Cu", "Cu", "Cu", "Cu", "Cu", "Cu", "Cu", "Cu", "Cu", "Cu", "Cu", "Cu", "Cu", "Cu", "Cu", "Cu", "Cu", "Cu", "Cu", "Cu", "Cu", "Cu", "Cu", "Cu", "Cu", "Cu", "Cu", "Cu", "Cu", "Cu", "Cu", "Cu", "Cu", "Cu", "Cu", "Cu", "Cu", "Cu", "Cu", "Cu", "Cu", "Cu", "Cu", "Cu", "Cu", "Cu", "Cu", "Cu", "Cu", "Cu", "Cu", "Cu", "Cu", "Cu", "Cu", "Cu", "Cu", "Cu", "Cu", "Cu", "Cu", "Cu", "Cu", "Cu", "Cu", "Cu", "Cu", "Cu", "Cu", "Cu", "Cu", "Cu", "Cu", "Cu", "Cu", "Cu", "Cu", "Cu", "Cu", "Cu", "Cu", "Cu", "Cu", "Cu", "Cu", "Cu", "Cu", "Cu", "Cu", "Cu"], "cell": [[10.7304, 0.0, 0.0], [0.0, 10.7304, 0.0], [0.0, 0.0, 10.7304]], "positions": [[-0.0, -0.0, -0.0], [-0.0, 1.7884, 1.7884], [1.7884, -0.0, 1.7884], [1.7884, 1.7884, -0.0], [-0.0, -0.0, 3.5768], [-0.0, 1.7884, 5.3652], [1.7884, -0.0, 5.3652], [1.7884, 1.7884, 3.5768], [-0.0, -0.0, 7.1536], [-0.0, 1.7884, 8.942], [1.7884, -0.0, 8.942], [1.7884, 1.7884, 7.1536], [-0.0, 3.5768, -0.0], [-0.0, 5.3652, 1.7884], [1.7884, 3.5768, 1.7884], [1.7884, 5.3652, -0.0], [-0.0, 3.5768, 3.5768], [-0.0, 5.3652, 5.3652], [1.7884, 3.5768, 5.3652], [1.7884, 5.3652, 3.5768], [-0.0, 3.5768, 7.1536], [-0.0, 5.3652, 8.942], [1.7884, 3.5768, 8.942], [1.7884, 5.3652, 7.1536], [-0.0, 7.1536, -0.0], [-0.0, 8.942, 1.7884], [1.7884, 7.1536, 1.7884], [1.7884, 8.942, -0.0], [-0.0, 7.1536, 3.5768], [-0.0, 8.942, 5.3652], [1.7884, 7.1536, 5.3652], [1.7884, 8.942, 3.5768], [-0.0, 7.1536, 7.1536], [-0.0, 8.942, 8.942], [1.7884, 7.1536, 8.942], [1.7884, 8.942, 7.1536], [3.5768, -0.0, -0.0], [3.5768, 1.7884, 1.7884], [5.3652, -0.0, 1.7884], [5.3652, 1.7884, -0.0], [3.5768, -0.0, 3.5768], [3.5768, 1.7884, 5.3652], [5.3652, -0.0, 5.3652], [5.3652, 1.7884, 3.5768], [3.5768, -0.0, 7.1536], [3.5768, 1.7884, 8.942], [5.3652, -0.0, 8.942], [5.3652, 1.7884, 7.1536], [3.5768, 3.5768, -0.0], [3.5768, 5.3652, 1.7884], [5.3652, 3.5768, 1.7884], [5.3652, 5.3652, -0.0], [3.5768, 3.5768, 3.5768], [3.5768, 5.3652, 5.3652], [5.3652, 3.5768, 5.3652], [5.3652, 5.3652, 3.5768], [3.5768, 3.5768, 7.1536], [3.5768, 5.3652, 8.942], [5.3652, 3.5768, 8.942], [5.3652, 5.3652, 7.1536], [3.5768, 7.1536, -0.0], [3.5768, 8.942, 1.7884], [5.3652, 7.1536, 1.7884], [5.3652, 8.942, -0.0], [3.5768, 7.1536, 3.5768], [3.5768, 8.942, 5.3652], [5.3652, 7.1536, 5.3652], [5.3652, 8.942, 3.5768], [3.5768, 7.1536, 7.1536], [3.5768, 8.942, 8.942], [5.3652, 7.1536, 8.942], [5.3652, 8.942, 7.1536], [7.1536, -0.0, -0.0], [7.1536, 1.7884, 1.7884], [8.942, -0.0, 1.7884], [8.942, 1.7884, -0.0], [7.1536, -0.0, 3.5768], [7.1536, 1.7884, 5.3652], [8.942, -0.0, 5.3652], [8.942, 1.7884, 3.5768], [7.1536, -0.0, 7.1536], [7.1536, 1.7884, 8.942], [8.942, -0.0, 8.942], [8.942, 1.7884, 7.1536], [7.1536, 3.5768, -0.0], [7.1536, 5.3652, 1.7884], [8.942, 3.5768, 1.7884], [8.942, 5.3652, -0.0], [7.1536, 3.5768, 3.5768], [7.1536, 5.3652, 5.3652], [8.942, 3.5768, 5.3652], [8.942, 5.3652, 3.5768], [7.1536, 3.5768, 7.1536], [7.1536, 5.3652, 8.942], [8.942, 3.5768, 8.942], [8.942, 5.3652, 7.1536], [7.1536, 7.1536, -0.0], [7.1536, 8.942, 1.7884], [8.942, 7.1536, 1.7884], [8.942, 8.942, -0.0], [7.1536, 7.1536, 3.5768], [7.1536, 8.942, 5.3652], [8.942, 7.1536, 5.3652], [8.942, 8.942, 3.5768], [7.1536, 7.1536, 7.1536], [7.1536, 8.942, 8.942], [8.942, 7.1536, 8.942], [8.942, 8.942, 7.1536]]}}, {"cell": "grain with one Ca", "site": "in place of one Cu, 12 neighbours at 2.66 Å and the next at 3.55", "energy_from_the_grain_eV": 0.0, "k_mesh": [6, 6, 6], "energy_eV": -711362.4211047186, "stress_GPa": [[-1.9058, -0.0, -0.0], [-0.0, -1.9058, -0.0], [-0.0, -0.0, -1.9058]], "total_site_moment_bohr_magnetons": 0.0, "start_made_by": "relaxation in the learned potential PET-OMat", "start_angstrom": {"symbols": ["Ca", "Cu", "Cu", "Cu", "Cu", "Cu", "Cu", "Cu", "Cu", "Cu", "Cu", "Cu", "Cu", "Cu", "Cu", "Cu", "Cu", "Cu", "Cu", "Cu", "Cu", "Cu", "Cu", "Cu", "Cu", "Cu", "Cu", "Cu", "Cu", "Cu", "Cu", "Cu", "Cu", "Cu", "Cu", "Cu", "Cu", "Cu", "Cu", "Cu", "Cu", "Cu", "Cu", "Cu", "Cu", "Cu", "Cu", "Cu", "Cu", "Cu", "Cu", "Cu", "Cu", "Cu", "Cu", "Cu", "Cu", "Cu", "Cu", "Cu", "Cu", "Cu", "Cu", "Cu", "Cu", "Cu", "Cu", "Cu", "Cu", "Cu", "Cu", "Cu", "Cu", "Cu", "Cu", "Cu", "Cu", "Cu", "Cu", "Cu", "Cu", "Cu", "Cu", "Cu", "Cu", "Cu", "Cu", "Cu", "Cu", "Cu", "Cu", "Cu", "Cu", "Cu", "Cu", "Cu", "Cu", "Cu", "Cu", "Cu", "Cu", "Cu", "Cu", "Cu", "Cu", "Cu", "Cu", "Cu"], "cell": [[10.7304, 0.0, 0.0], [0.0, 10.7304, 0.0], [0.0, 0.0, 10.7304]], "positions": [[0.001142, 0.002503, 0.005775], [0.001142, 1.885382, 1.888654], [1.884021, 0.002503, 1.888654], [1.884021, 1.885382, 0.005775], [0.001142, 0.002503, 3.560698], [0.001142, 1.788062, 5.370975], [1.786701, 0.002503, 5.370975], [1.803363, 1.804725, 3.603613], [0.001142, 0.002503, 7.181252], [0.001142, 1.885382, 8.853296], [1.884021, 0.002503, 8.853296], [1.803363, 1.804725, 7.138337], [0.001142, 3.557426, 0.005775], [0.001142, 5.367703, 1.791334], [1.803363, 3.600341, 1.807997], [1.786701, 5.367703, 0.005775], [0.001142, 3.617518, 3.62079], [0.001142, 5.367703, 5.370975], [1.799153, 3.586065, 5.370975], [1.799153, 5.367703, 3.589337], [0.001142, 3.617518, 7.12116], [0.001142, 5.367703, 8.950616], [1.803363, 3.600341, 8.933953], [1.799153, 5.367703, 7.152613], [0.001142, 7.17798, 0.005775], [0.001142, 8.850024, 1.888654], [1.803363, 7.135066, 1.807997], [1.884021, 8.850024, 0.005775], [0.001142, 7.117888, 3.62079], [0.001142, 8.947344, 5.370975], [1.799153, 7.149341, 5.370975], [1.803363, 8.930682, 3.603613], [0.001142, 7.117888, 7.12116], [0.001142, 8.850024, 8.853296], [1.803363, 7.135066, 8.933953], [1.803363, 8.930682, 7.138337], [3.556064, 0.002503, 0.005775], [3.598979, 1.804725, 1.807997], [5.366342, 0.002503, 1.791334], [5.366342, 1.788062, 0.005775], [3.616157, 0.002503, 3.62079], [3.584704, 1.800515, 5.370975], [5.366342, 0.002503, 5.370975], [5.366342, 1.800515, 3.589337], [3.616157, 0.002503, 7.12116], [3.598979, 1.804725, 8.933953], [5.366342, 0.002503, 8.950616], [5.366342, 1.800515, 7.152613], [3.616157, 3.617518, 0.005775], [3.584704, 5.367703, 1.803787], [5.366342, 3.586065, 1.803787], [5.366342, 5.367703, 0.005775], [3.585013, 3.586375, 3.589647], [3.58413, 5.367703, 5.370975], [5.366342, 3.585491, 5.370975], [5.366342, 5.367703, 3.588763], [3.585013, 3.586375, 7.152303], [3.584704, 5.367703, 8.938163], [5.366342, 3.586065, 8.938163], [5.366342, 5.367703, 7.153187], [3.616157, 7.117888, 0.005775], [3.598979, 8.930682, 1.807997], [5.366342, 7.149341, 1.803787], [5.366342, 8.947344, 0.005775], [3.585013, 7.149032, 3.589647], [3.584704, 8.934891, 5.370975], [5.366342, 7.149915, 5.370975], [5.366342, 8.934891, 3.589337], [3.585013, 7.149032, 7.152303], [3.598979, 8.930682, 8.933953], [5.366342, 7.149341, 8.938163], [5.366342, 8.934891, 7.152613], [7.176619, 0.002503, 0.005775], [7.133704, 1.804725, 1.807997], [8.848662, 0.002503, 1.888654], [8.848662, 1.885382, 0.005775], [7.116526, 0.002503, 3.62079], [7.147979, 1.800515, 5.370975], [8.945982, 0.002503, 5.370975], [8.92932, 1.804725, 3.603613], [7.116526, 0.002503, 7.12116], [7.133704, 1.804725, 8.933953], [8.848662, 0.002503, 8.853296], [8.92932, 1.804725, 7.138337], [7.116526, 3.617518, 0.005775], [7.147979, 5.367703, 1.803787], [8.92932, 3.600341, 1.807997], [8.945982, 5.367703, 0.005775], [7.14767, 3.586375, 3.589647], [7.148553, 5.367703, 5.370975], [8.93353, 3.586065, 5.370975], [8.93353, 5.367703, 3.589337], [7.14767, 3.586375, 7.152303], [7.147979, 5.367703, 8.938163], [8.92932, 3.600341, 8.933953], [8.93353, 5.367703, 7.152613], [7.116526, 7.117888, 0.005775], [7.133704, 8.930682, 1.807997], [8.92932, 7.135066, 1.807997], [8.848662, 8.850024, 0.005775], [7.14767, 7.149032, 3.589647], [7.147979, 8.934891, 5.370975], [8.93353, 7.149341, 5.370975], [8.92932, 8.930682, 3.603613], [7.14767, 7.149032, 7.152303], [7.133704, 8.930682, 8.933953], [8.92932, 7.135066, 8.933953], [8.92932, 8.930682, 7.138337]]}, "relaxed_by_dft_angstrom": {"symbols": ["Ca", "Cu", "Cu", "Cu", "Cu", "Cu", "Cu", "Cu", "Cu", "Cu", "Cu", "Cu", "Cu", "Cu", "Cu", "Cu", "Cu", "Cu", "Cu", "Cu", "Cu", "Cu", "Cu", "Cu", "Cu", "Cu", "Cu", "Cu", "Cu", "Cu", "Cu", "Cu", "Cu", "Cu", "Cu", "Cu", "Cu", "Cu", "Cu", "Cu", "Cu", "Cu", "Cu", "Cu", "Cu", "Cu", "Cu", "Cu", "Cu", "Cu", "Cu", "Cu", "Cu", "Cu", "Cu", "Cu", "Cu", "Cu", "Cu", "Cu", "Cu", "Cu", "Cu", "Cu", "Cu", "Cu", "Cu", "Cu", "Cu", "Cu", "Cu", "Cu", "Cu", "Cu", "Cu", "Cu", "Cu", "Cu", "Cu", "Cu", "Cu", "Cu", "Cu", "Cu", "Cu", "Cu", "Cu", "Cu", "Cu", "Cu", "Cu", "Cu", "Cu", "Cu", "Cu", "Cu", "Cu", "Cu", "Cu", "Cu", "Cu", "Cu", "Cu", "Cu", "Cu", "Cu", "Cu", "Cu"], "cell": [[10.7304, 0.0, 0.0], [0.0, 10.7304, 0.0], [0.0, 0.0, 10.7304]], "positions": [[0.001142, 0.002503, 0.005775], [0.001142, 1.885382, 1.888654], [1.884021, 0.002503, 1.888654], [1.884021, 1.885382, 0.005775], [0.001142, 0.002503, 3.560698], [0.001142, 1.788062, 5.370975], [1.786701, 0.002503, 5.370975], [1.803363, 1.804725, 3.603613], [0.001142, 0.002503, 7.181252], [0.001142, 1.885382, 8.853296], [1.884021, 0.002503, 8.853296], [1.803363, 1.804725, 7.138337], [0.001142, 3.557426, 0.005775], [0.001142, 5.367703, 1.791334], [1.803363, 3.600341, 1.807997], [1.786701, 5.367703, 0.005775], [0.001142, 3.617518, 3.62079], [0.001142, 5.367703, 5.370975], [1.799154, 3.586065, 5.370975], [1.799154, 5.367703, 3.589337], [0.001142, 3.617518, 7.12116], [0.001142, 5.367703, 8.950616], [1.803363, 3.600341, 8.933953], [1.799154, 5.367703, 7.152613], [0.001142, 7.17798, 0.005775], [0.001142, 8.850024, 1.888654], [1.803363, 7.135065, 1.807997], [1.884021, 8.850024, 0.005775], [0.001142, 7.117888, 3.62079], [0.001142, 8.947344, 5.370975], [1.799154, 7.149341, 5.370975], [1.803363, 8.930681, 3.603613], [0.001142, 7.117888, 7.12116], [0.001142, 8.850024, 8.853296], [1.803363, 7.135065, 8.933953], [1.803363, 8.930681, 7.138337], [3.556064, 0.002503, 0.005775], [3.598979, 1.804725, 1.807997], [5.366342, 0.002503, 1.791334], [5.366342, 1.788062, 0.005775], [3.616157, 0.002503, 3.62079], [3.584704, 1.800515, 5.370975], [5.366342, 0.002503, 5.370975], [5.366342, 1.800515, 3.589337], [3.616157, 0.002503, 7.12116], [3.598979, 1.804725, 8.933953], [5.366342, 0.002503, 8.950616], [5.366342, 1.800515, 7.152613], [3.616157, 3.617518, 0.005775], [3.584704, 5.367703, 1.803787], [5.366342, 3.586065, 1.803787], [5.366342, 5.367703, 0.005775], [3.585013, 3.586375, 3.589647], [3.58413, 5.367703, 5.370975], [5.366342, 3.585491, 5.370975], [5.366342, 5.367703, 3.588763], [3.585013, 3.586375, 7.152303], [3.584704, 5.367703, 8.938163], [5.366342, 3.586065, 8.938163], [5.366342, 5.367703, 7.153187], [3.616157, 7.117888, 0.005775], [3.598979, 8.930681, 1.807997], [5.366342, 7.149341, 1.803787], [5.366342, 8.947344, 0.005775], [3.585013, 7.149031, 3.589647], [3.584704, 8.934891, 5.370975], [5.366342, 7.149915, 5.370975], [5.366342, 8.934891, 3.589337], [3.585013, 7.149031, 7.152303], [3.598979, 8.930681, 8.933953], [5.366342, 7.149341, 8.938163], [5.366342, 8.934891, 7.152613], [7.176619, 0.002503, 0.005775], [7.133704, 1.804725, 1.807997], [8.848663, 0.002503, 1.888654], [8.848663, 1.885382, 0.005775], [7.116526, 0.002503, 3.62079], [7.14798, 1.800515, 5.370975], [8.945982, 0.002503, 5.370975], [8.92932, 1.804725, 3.603613], [7.116526, 0.002503, 7.12116], [7.133704, 1.804725, 8.933953], [8.848663, 0.002503, 8.853296], [8.92932, 1.804725, 7.138337], [7.116526, 3.617518, 0.005775], [7.14798, 5.367703, 1.803787], [8.92932, 3.600341, 1.807997], [8.945982, 5.367703, 0.005775], [7.14767, 3.586375, 3.589647], [7.148554, 5.367703, 5.370975], [8.93353, 3.586065, 5.370975], [8.93353, 5.367703, 3.589337], [7.14767, 3.586375, 7.152303], [7.14798, 5.367703, 8.938163], [8.92932, 3.600341, 8.933953], [8.93353, 5.367703, 7.152613], [7.116526, 7.117888, 0.005775], [7.133704, 8.930681, 1.807997], [8.92932, 7.135065, 1.807997], [8.848663, 8.850024, 0.005775], [7.14767, 7.149031, 3.589647], [7.14798, 8.934891, 5.370975], [8.93353, 7.149341, 5.370975], [8.92932, 8.930681, 3.603613], [7.14767, 7.149031, 7.152303], [7.133704, 8.930681, 8.933953], [8.92932, 7.135065, 8.933953], [8.92932, 8.930681, 7.138337]]}}, {"cell": "clean Σ5(210) tilt boundary", "dft_version": "0.2.0", "k_mesh": [5, 4, 2], "energy_eV": -583541.2245810655, "stress_GPa": [[1.6863, 0.0022, -0.0422], [0.0022, 2.2322, -0.0148], [-0.0422, -0.0148, 0.4077]], "total_site_moment_bohr_magnetons": 0.0, "start_made_by": "relaxation in the learned potential PET-OMat", "start_angstrom": {"symbols": ["Cu", "Cu", "Cu", "Cu", "Cu", "Cu", "Cu", "Cu", "Cu", "Cu", "Cu", "Cu", "Cu", "Cu", "Cu", "Cu", "Cu", "Cu", "Cu", "Cu", "Cu", "Cu", "Cu", "Cu", "Cu", "Cu", "Cu", "Cu", "Cu", "Cu", "Cu", "Cu", "Cu", "Cu", "Cu", "Cu", "Cu", "Cu", "Cu", "Cu", "Cu", "Cu", "Cu", "Cu", "Cu", "Cu", "Cu", "Cu", "Cu", "Cu", "Cu", "Cu", "Cu", "Cu", "Cu", "Cu", "Cu", "Cu", "Cu", "Cu", "Cu", "Cu", "Cu", "Cu", "Cu", "Cu", "Cu", "Cu", "Cu", "Cu", "Cu", "Cu", "Cu", "Cu", "Cu", "Cu", "Cu", "Cu", "Cu", "Cu", "Cu", "Cu", "Cu", "Cu", "Cu", "Cu", "Cu", "Cu"], "cell": [[7.1536, 0.0, 0.0], [0.0, 7.997968, -0.0], [1.758593, 0.866447, 18.300013]], "positions": [[3.562939, 0.94351, 14.136372], [5.345896, 2.512504, 15.267033], [3.558247, 4.099285, 15.811182], [3.557075, 1.659672, 16.693875], [5.344671, 3.305756, 17.542357], [7.162472, 0.019972, 0.011272], [1.796867, 1.599619, 0.7802], [3.584463, 3.245703, 1.628682], [3.583291, 0.806091, 2.511375], [1.795642, 2.392871, 3.055524], [1.790199, 7.960849, 4.186185], [5.35631, 2.478692, 12.999108], [3.5673, 4.066663, 12.468196], [3.568505, 1.630725, 11.571535], [5.35801, 3.269943, 10.727348], [1.781552, 0.850951, 9.980081], [3.570769, 2.452688, 9.161279], [5.359986, 4.054424, 8.342476], [1.783528, 1.635432, 7.595209], [3.573033, 3.27465, 6.751022], [3.574239, 0.838712, 5.854361], [1.785228, 2.426683, 5.32345], [5.351339, 4.942494, 14.136372], [7.134296, 6.511488, 15.267033], [5.346647, 8.098268, 15.811182], [5.345475, 5.658656, 16.693875], [7.133071, 7.30474, 17.542357], [1.797272, 4.018956, 0.011272], [3.585267, 5.598603, 0.7802], [5.372863, 7.244687, 1.628682], [5.371691, 4.805074, 2.511375], [3.584042, 6.391855, 3.055524], [3.578599, 3.961865, 4.186185], [7.14471, 6.477676, 12.999108], [5.3557, 8.065647, 12.468196], [5.356905, 5.629709, 11.571535], [7.14641, 7.268927, 10.727348], [3.569952, 4.849935, 9.980081], [5.359169, 6.451671, 9.161279], [7.148386, 8.053408, 8.342476], [3.571928, 5.634416, 7.595209], [5.361433, 7.273634, 6.751022], [5.362639, 4.837696, 5.854361], [3.573628, 6.425667, 5.32345], [7.139739, 0.94351, 14.136372], [1.769096, 2.512504, 15.267033], [7.135047, 4.099285, 15.811182], [7.133875, 1.659672, 16.693875], [1.767871, 3.305756, 17.542357], [3.585672, 0.019972, 0.011272], [5.373667, 1.599619, 0.7802], [7.161263, 3.245703, 1.628682], [7.160091, 0.806091, 2.511375], [5.372442, 2.392871, 3.055524], [5.366999, 7.960849, 4.186185], [1.77951, 2.478692, 12.999108], [7.1441, 4.066663, 12.468196], [7.145305, 1.630725, 11.571535], [1.78121, 3.269943, 10.727348], [5.358352, 0.850951, 9.980081], [7.147569, 2.452688, 9.161279], [1.783186, 4.054424, 8.342476], [5.360328, 1.635432, 7.595209], [7.149833, 3.27465, 6.751022], [7.151039, 0.838712, 5.854361], [5.362028, 2.426683, 5.32345], [1.774539, 4.942494, 14.136372], [3.557496, 6.511488, 15.267033], [1.769847, 8.098268, 15.811182], [1.768675, 5.658656, 16.693875], [3.556271, 7.30474, 17.542357], [5.374072, 4.018956, 0.011272], [7.162067, 5.598603, 0.7802], [1.796063, 7.244687, 1.628682], [1.794891, 4.805074, 2.511375], [7.160842, 6.391855, 3.055524], [7.155399, 3.961865, 4.186185], [3.56791, 6.477676, 12.999108], [1.7789, 8.065647, 12.468196], [1.780105, 5.629709, 11.571535], [3.56961, 7.268927, 10.727348], [7.146752, 4.849935, 9.980081], [1.782369, 6.451671, 9.161279], [3.571586, 8.053408, 8.342476], [7.148728, 5.634416, 7.595209], [1.784633, 7.273634, 6.751022], [1.785839, 4.837696, 5.854361], [7.150428, 6.425667, 5.32345]]}, "relaxed_by_dft_angstrom": {"symbols": ["Cu", "Cu", "Cu", "Cu", "Cu", "Cu", "Cu", "Cu", "Cu", "Cu", "Cu", "Cu", "Cu", "Cu", "Cu", "Cu", "Cu", "Cu", "Cu", "Cu", "Cu", "Cu", "Cu", "Cu", "Cu", "Cu", "Cu", "Cu", "Cu", "Cu", "Cu", "Cu", "Cu", "Cu", "Cu", "Cu", "Cu", "Cu", "Cu", "Cu", "Cu", "Cu", "Cu", "Cu", "Cu", "Cu", "Cu", "Cu", "Cu", "Cu", "Cu", "Cu", "Cu", "Cu", "Cu", "Cu", "Cu", "Cu", "Cu", "Cu", "Cu", "Cu", "Cu", "Cu", "Cu", "Cu", "Cu", "Cu", "Cu", "Cu", "Cu", "Cu", "Cu", "Cu", "Cu", "Cu", "Cu", "Cu", "Cu", "Cu", "Cu", "Cu", "Cu", "Cu", "Cu", "Cu", "Cu", "Cu"], "cell": [[7.1536, 0.0, 0.0], [0.0, 7.997968, 0.0], [1.758593, 0.866447, 18.300013]], "positions": [[3.562939, 0.94351, 14.136372], [5.345896, 2.512504, 15.267033], [3.558247, 4.099284, 15.811182], [3.557075, 1.659672, 16.693875], [5.344671, 3.305756, 17.542357], [7.162473, 0.019972, 0.011272], [1.796867, 1.599619, 0.7802], [3.584463, 3.245703, 1.628682], [3.583291, 0.806091, 2.511375], [1.795642, 2.392871, 3.055524], [1.790199, 7.960849, 4.186185], [5.35631, 2.478692, 12.999108], [3.5673, 4.066663, 12.468196], [3.568505, 1.630725, 11.571535], [5.35801, 3.269943, 10.727348], [1.781552, 0.850951, 9.980081], [3.570769, 2.452687, 9.161279], [5.359986, 4.054424, 8.342476], [1.783528, 1.635432, 7.595209], [3.573033, 3.27465, 6.751022], [3.574239, 0.838712, 5.854361], [1.785228, 2.426683, 5.32345], [5.351339, 4.942494, 14.136372], [7.134296, 6.511488, 15.267033], [5.346647, 8.098268, 15.811182], [5.345475, 5.658656, 16.693875], [7.133071, 7.30474, 17.542357], [1.797273, 4.018956, 0.011272], [3.585267, 5.598603, 0.7802], [5.372863, 7.244687, 1.628682], [5.371691, 4.805075, 2.511375], [3.584042, 6.391855, 3.055524], [3.578599, 3.961865, 4.186185], [7.14471, 6.477676, 12.999108], [5.3557, 8.065647, 12.468196], [5.356905, 5.629709, 11.571535], [7.14641, 7.268927, 10.727348], [3.569952, 4.849935, 9.980081], [5.359169, 6.451672, 9.161279], [7.148386, 8.053408, 8.342476], [3.571928, 5.634416, 7.595209], [5.361433, 7.273634, 6.751022], [5.362639, 4.837696, 5.854361], [3.573628, 6.425667, 5.32345], [7.139739, 0.94351, 14.136372], [1.769096, 2.512504, 15.267033], [7.135047, 4.099284, 15.811182], [7.133875, 1.659672, 16.693875], [1.767871, 3.305756, 17.542357], [3.585673, 0.019972, 0.011272], [5.373667, 1.599619, 0.7802], [7.161263, 3.245703, 1.628682], [7.160091, 0.806091, 2.511375], [5.372442, 2.392871, 3.055524], [5.366999, 7.960849, 4.186185], [1.77951, 2.478692, 12.999108], [7.1441, 4.066663, 12.468196], [7.145305, 1.630725, 11.571535], [1.78121, 3.269943, 10.727348], [5.358352, 0.850951, 9.980081], [7.147569, 2.452687, 9.161279], [1.783186, 4.054424, 8.342476], [5.360328, 1.635432, 7.595209], [7.149833, 3.27465, 6.751022], [7.151039, 0.838712, 5.854361], [5.362028, 2.426683, 5.32345], [1.774539, 4.942494, 14.136372], [3.557496, 6.511488, 15.267033], [1.769847, 8.098268, 15.811182], [1.768675, 5.658656, 16.693875], [3.556271, 7.30474, 17.542357], [5.374073, 4.018956, 0.011272], [7.162067, 5.598603, 0.7802], [1.796063, 7.244687, 1.628682], [1.794891, 4.805075, 2.511375], [7.160842, 6.391855, 3.055524], [7.155399, 3.961865, 4.186185], [3.56791, 6.477676, 12.999108], [1.7789, 8.065647, 12.468196], [1.780105, 5.629709, 11.571535], [3.56961, 7.268927, 10.727348], [7.146752, 4.849935, 9.980081], [1.782369, 6.451672, 9.161279], [3.571586, 8.053408, 8.342476], [7.148728, 5.634416, 7.595209], [1.784633, 7.273634, 6.751022], [1.785839, 4.837696, 5.854361], [7.150428, 6.425667, 5.32345]]}}, {"cell": "Σ5(210) tilt boundary with one Ca", "site": "in place of one Cu, 0.0 Å from site 3, 12 neighbours at 2.77–2.83 Å and the next at 3.46", "energy_from_the_grain_eV": -1.507, "k_mesh": [5, 4, 2], "energy_eV": -578731.7304945949, "stress_GPa": [[-0.2699, 0.0037, -0.0699], [0.0037, 0.3009, 0.0378], [-0.0699, 0.0378, -2.3747]], "total_site_moment_bohr_magnetons": 0.0, "start_made_by": "relaxation in the learned potential PET-OMat", "start_angstrom": {"symbols": ["Cu", "Cu", "Cu", "Cu", "Cu", "Cu", "Cu", "Cu", "Cu", "Cu", "Cu", "Cu", "Cu", "Cu", "Cu", "Cu", "Cu", "Cu", "Cu", "Cu", "Cu", "Cu", "Cu", "Cu", "Cu", "Cu", "Cu", "Cu", "Cu", "Cu", "Cu", "Cu", "Cu", "Cu", "Cu", "Cu", "Cu", "Cu", "Cu", "Cu", "Cu", "Cu", "Cu", "Cu", "Cu", "Cu", "Cu", "Cu", "Cu", "Cu", "Cu", "Cu", "Cu", "Cu", "Cu", "Cu", "Cu", "Cu", "Cu", "Cu", "Cu", "Cu", "Cu", "Cu", "Cu", "Cu", "Cu", "Cu", "Cu", "Cu", "Cu", "Cu", "Cu", "Cu", "Cu", "Cu", "Ca", "Cu", "Cu", "Cu", "Cu", "Cu", "Cu", "Cu", "Cu", "Cu", "Cu", "Cu"], "cell": [[7.1536, 0.0, 0.0], [0.0, 7.997968, 0.0], [1.758593, 0.866447, 18.300013]], "positions": [[3.564764, 0.931428, 14.139388], [5.346601, 2.488344, 15.257861], [3.557536, 4.084295, 15.750168], [3.549889, 1.656519, 16.670814], [5.344577, 3.302171, 17.488859], [7.162527, 0.038417, 0.007033], [1.79525, 1.610606, 0.74496], [3.584121, 3.26271, 1.504492], [3.582392, 0.734027, 2.415869], [1.950989, 2.37661, 3.028324], [1.817543, 7.996645, 4.190539], [5.353998, 2.459204, 13.011261], [3.567673, 4.049519, 12.502028], [3.569864, 1.608673, 11.604427], [5.358523, 3.26168, 10.775591], [1.778624, 0.844151, 10.025131], [3.571102, 2.441492, 9.232026], [5.364533, 4.051442, 8.438827], [1.781173, 1.637647, 7.647429], [3.573344, 3.279304, 6.888801], [3.574995, 0.753607, 5.960206], [1.942566, 2.394245, 5.365923], [5.351685, 4.942163, 14.127554], [7.135305, 6.507997, 15.257391], [5.346212, 8.086598, 15.797641], [5.345373, 5.653494, 16.648979], [7.155588, 7.318313, 17.514185], [1.794202, 4.018312, -0.085924], [3.584735, 5.647898, 0.687056], [5.375907, 7.267189, 1.593696], [5.311698, 4.833087, 2.303751], [3.583851, 6.381353, 3.045278], [3.579511, 4.041468, 4.190304], [7.144357, 6.461031, 13.002378], [5.354592, 8.045548, 12.50098], [5.358464, 5.61977, 11.591555], [7.146321, 7.267271, 10.753182], [3.57013, 4.847208, 10.033017], [5.375248, 6.459367, 9.200566], [7.148984, 8.062317, 8.364897], [3.572205, 5.679409, 7.691639], [5.365892, 7.285982, 6.793405], [5.298089, 4.856887, 6.065467], [3.573253, 6.404486, 5.334436], [7.138315, 0.930978, 14.142418], [1.768725, 2.491114, 15.244525], [7.136088, 4.084806, 15.750301], [7.140973, 1.656645, 16.671894], [1.767894, 3.29673, 17.475135], [3.585454, 0.03619, -0.039598], [5.374878, 1.610784, 0.745445], [7.161398, 3.216088, 1.514034], [7.159768, 0.924096, 2.545564], [5.214408, 2.374988, 3.028262], [5.339494, 7.996713, 4.190736], [1.781618, 2.45797, 13.002417], [7.143506, 4.048309, 12.502811], [7.143686, 1.607713, 11.614994], [1.780078, 3.262465, 10.772248], [5.361427, 0.843478, 10.024637], [7.146862, 2.433273, 9.245846], [1.778299, 4.052001, 8.437961], [5.362779, 1.636614, 7.647015], [7.149453, 3.234474, 6.878117], [7.151315, 0.941408, 5.839875], [5.207482, 2.39475, 5.365902], [1.775015, 4.942199, 14.126064], [3.556218, 6.507631, 15.257033], [1.770058, 8.090588, 15.788715], [1.768543, 5.656361, 16.657771], [3.533504, 7.318566, 17.513863], [5.377093, 4.018071, -0.086175], [7.161908, 5.602287, 0.765949], [1.792314, 7.266676, 1.593619], [1.855047, 4.832502, 2.305777], [7.160583, 6.525779, 3.021601], [7.154621, 3.967933, 4.193418], [3.567898, 6.460013, 13.001614], [1.779735, 8.044899, 12.499543], [1.778466, 5.619319, 11.591684], [3.569626, 7.261777, 10.751452], [7.146626, 4.848601, 10.023523], [1.766391, 6.45934, 9.200628], [3.57149, 8.067097, 8.400531], [7.14886, 5.63443, 7.615852], [1.780321, 7.287206, 6.793031], [1.849015, 4.857464, 6.066607], [7.150785, 6.54345, 5.357683]]}, "relaxed_by_dft_angstrom": {"symbols": ["Cu", "Cu", "Cu", "Cu", "Cu", "Cu", "Cu", "Cu", "Cu", "Cu", "Cu", "Cu", "Cu", "Cu", "Cu", "Cu", "Cu", "Cu", "Cu", "Cu", "Cu", "Cu", "Cu", "Cu", "Cu", "Cu", "Cu", "Cu", "Cu", "Cu", "Cu", "Cu", "Cu", "Cu", "Cu", "Cu", "Cu", "Cu", "Cu", "Cu", "Cu", "Cu", "Cu", "Cu", "Cu", "Cu", "Cu", "Cu", "Cu", "Cu", "Cu", "Cu", "Cu", "Cu", "Cu", "Cu", "Cu", "Cu", "Cu", "Cu", "Cu", "Cu", "Cu", "Cu", "Cu", "Cu", "Cu", "Cu", "Cu", "Cu", "Cu", "Cu", "Cu", "Cu", "Cu", "Cu", "Ca", "Cu", "Cu", "Cu", "Cu", "Cu", "Cu", "Cu", "Cu", "Cu", "Cu", "Cu"], "cell": [[7.1536, 0.0, 0.0], [0.0, 7.997968, 0.0], [1.758593, 0.866447, 18.300013]], "positions": [[3.564832, 0.921989, 14.137596], [5.346127, 2.48274, 15.254919], [3.557983, 4.078864, 15.763752], [3.549661, 1.653418, 16.666982], [5.344505, 3.299794, 17.487281], [7.161926, 0.039895, 0.00607], [1.796794, 1.612767, 0.743393], [3.583403, 3.266132, 1.50111], [3.581837, 0.734938, 2.400587], [1.959372, 2.378084, 3.028755], [1.815585, 8.00722, 4.191021], [5.354211, 2.453431, 13.012987], [3.568009, 4.043449, 12.489437], [3.570724, 1.606984, 11.607732], [5.359428, 3.2577, 10.776816], [1.778738, 0.84274, 10.028898], [3.571222, 2.443016, 9.232892], [5.365729, 4.052461, 8.442413], [1.784755, 1.640653, 7.651526], [3.573365, 3.284374, 6.889929], [3.574438, 0.754979, 5.972186], [1.946923, 2.394008, 5.370141], [5.351136, 4.929342, 14.127171], [7.135535, 6.500773, 15.252854], [5.347041, 8.080542, 15.805049], [5.346208, 5.652001, 16.646741], [7.157029, 7.315509, 17.510296], [1.792987, 4.018154, -0.090239], [3.584135, 5.652404, 0.681844], [5.375621, 7.267479, 1.591235], [5.307753, 4.837749, 2.288212], [3.583926, 6.38635, 3.04601], [3.578254, 4.047671, 4.191822], [7.145719, 6.455819, 13.002714], [5.35461, 8.039502, 12.49348], [5.358489, 5.617795, 11.596215], [7.146291, 7.266629, 10.754171], [3.571058, 4.847367, 10.033409], [5.376912, 6.46024, 9.203284], [7.148699, 8.06517, 8.363653], [3.572631, 5.685066, 7.695701], [5.365638, 7.287186, 6.794547], [5.295971, 4.861729, 6.07855], [3.573401, 6.40747, 5.334198], [7.13796, 0.924865, 14.141319], [1.770098, 2.486627, 15.239808], [7.136413, 4.078177, 15.761512], [7.141601, 1.654177, 16.667797], [1.768496, 3.292411, 17.472198], [3.585362, 0.03658, -0.042297], [5.372271, 1.614387, 0.743581], [7.160927, 3.221486, 1.508691], [7.158684, 0.933645, 2.52486], [5.203992, 2.37743, 3.029002], [5.340724, 8.007675, 4.191435], [1.781981, 2.452808, 13.001737], [7.143826, 4.043113, 12.491671], [7.143391, 1.605897, 11.618863], [1.779911, 3.258578, 10.771751], [5.361459, 0.841436, 10.028477], [7.147273, 2.432322, 9.248469], [1.777562, 4.05336, 8.441657], [5.359812, 1.639731, 7.651457], [7.149787, 3.239169, 6.884443], [7.151673, 0.947749, 5.860099], [5.202436, 2.394428, 5.37005], [1.775149, 4.931376, 14.126138], [3.557517, 6.500074, 15.252924], [1.770517, 8.086697, 15.797788], [1.768663, 5.65605, 16.653857], [3.53246, 7.316065, 17.509981], [5.377982, 4.017819, -0.09137], [7.16169, 5.604881, 0.767299], [1.791693, 7.266271, 1.591043], [1.858734, 4.837781, 2.292668], [7.159252, 6.542439, 3.022952], [7.15456, 3.974715, 4.193925], [3.566723, 6.454854, 13.002241], [1.779952, 8.039391, 12.490568], [1.778771, 5.615107, 11.593946], [3.569698, 7.258255, 10.75309], [7.14567, 4.850183, 10.027583], [1.765019, 6.460142, 9.203061], [3.571534, 8.06783, 8.401701], [7.148922, 5.637531, 7.61589], [1.780702, 7.288201, 6.794382], [1.851771, 4.862259, 6.079995], [7.150972, 6.558101, 5.358133]]}}, {"cell": "Σ5(210) tilt boundary with one Ca", "site": "in place of one Cu, 0.6 Å from site 2, 15 neighbours at 2.65–3.11 Å and the next at 3.60", "energy_from_the_grain_eV": -1.486, "k_mesh": [5, 4, 2], "energy_eV": -578731.8037593572, "stress_GPa": [[-0.2985, 0.001, -0.0768], [0.001, -0.3528, -0.4884], [-0.0768, -0.4884, -1.1536]], "total_site_moment_bohr_magnetons": 0.0, "start_made_by": "relaxation in the learned potential PET-OMat", "start_angstrom": {"symbols": ["Cu", "Cu", "Cu", "Cu", "Cu", "Cu", "Cu", "Cu", "Cu", "Cu", "Cu", "Cu", "Cu", "Cu", "Cu", "Cu", "Cu", "Cu", "Cu", "Cu", "Cu", "Cu", "Cu", "Cu", "Cu", "Cu", "Cu", "Cu", "Cu", "Cu", "Cu", "Cu", "Cu", "Cu", "Cu", "Cu", "Cu", "Cu", "Cu", "Cu", "Cu", "Cu", "Cu", "Cu", "Cu", "Cu", "Cu", "Cu", "Cu", "Cu", "Cu", "Cu", "Cu", "Cu", "Cu", "Cu", "Cu", "Cu", "Cu", "Cu", "Cu", "Cu", "Cu", "Cu", "Cu", "Cu", "Cu", "Cu", "Cu", "Cu", "Cu", "Cu", "Cu", "Cu", "Cu", "Cu", "Cu", "Cu", "Cu", "Cu", "Cu", "Cu", "Cu", "Cu", "Cu", "Cu", "Ca", "Cu"], "cell": [[7.1536, 0.0, 0.0], [0.0, 7.997968, 0.0], [1.758593, 0.866447, 18.300013]], "positions": [[3.566936, 0.945769, 14.137962], [5.348353, 2.359554, 15.268267], [3.557759, 3.946187, 15.757598], [3.557717, 1.497919, 16.682296], [5.341521, 3.140443, 17.513039], [7.168904, -0.152024, -0.002148], [1.79617, 1.417747, 0.760261], [3.579813, 3.056069, 1.555021], [3.549197, 0.622414, 2.461677], [1.79443, 2.238543, 3.039211], [1.789426, 7.920769, 4.221949], [5.356197, 2.602269, 13.018119], [3.56414, 4.186634, 12.472923], [3.570133, 1.762493, 11.603312], [5.357628, 3.417218, 10.74861], [1.781832, 1.007675, 10.036639], [3.56974, 2.626028, 9.20639], [5.360253, 4.233648, 8.356788], [1.783283, 1.850957, 7.661875], [3.597515, 3.40149, 6.774667], [3.601119, 1.024831, 5.975999], [1.785272, 2.397574, 5.321881], [5.352661, 4.944229, 14.146813], [7.133981, 6.366504, 15.302814], [5.344749, 7.947628, 15.779297], [5.34656, 5.509039, 16.705672], [7.132737, 7.153103, 17.563463], [1.796882, 3.851656, -0.036708], [3.585374, 5.444646, 0.802968], [5.371829, 7.077345, 1.648794], [5.371389, 4.635731, 2.426575], [3.595406, 6.183592, 3.149863], [3.683898, 3.663016, 4.01845], [7.147154, 6.588596, 13.049051], [5.35512, 8.179389, 12.483478], [5.356401, 5.750352, 11.625768], [7.161472, 7.402863, 10.789231], [3.566087, 5.002295, 10.004328], [5.358705, 6.597648, 9.276665], [7.181158, 8.223276, 8.437674], [3.598051, 5.807422, 7.613548], [5.362544, 7.484963, 6.995097], [5.362586, 4.907019, 5.739537], [3.828782, 6.773715, 5.379255], [7.135438, 0.943576, 14.138317], [1.768531, 2.356873, 15.271002], [7.136248, 3.948714, 15.766635], [7.133704, 1.493071, 16.679972], [1.770404, 3.140925, 17.513963], [3.578535, -0.152092, -0.001005], [5.373019, 1.41288, 0.735164], [7.164108, 3.056205, 1.556019], [7.191925, 0.622897, 2.460485], [5.370486, 2.200796, 2.97986], [5.368429, 8.063523, 4.078964], [1.779433, 2.598575, 13.022978], [7.146552, 4.186205, 12.470875], [7.143461, 1.762187, 11.603189], [1.781174, 3.416889, 10.759685], [5.358338, 0.995992, 10.028964], [7.148598, 2.626233, 9.206452], [1.783724, 4.23873, 8.352062], [5.360851, 1.819324, 7.678445], [7.126521, 3.401782, 6.773983], [7.122747, 1.022901, 5.974593], [5.363133, 2.4738, 5.313927], [1.772933, 4.946919, 14.144516], [3.55905, 6.363015, 15.303091], [1.772078, 7.946712, 15.77563], [1.767762, 5.509961, 16.704732], [3.555705, 7.15105, 17.565067], [5.373914, 3.853778, -0.025999], [7.160428, 5.444673, 0.802581], [1.795226, 7.049724, 1.674787], [1.794222, 4.616929, 2.427881], [7.147407, 6.184727, 3.149251], [7.051348, 3.661494, 4.020346], [3.564677, 6.589302, 13.04942], [1.778334, 8.184128, 12.497226], [1.780005, 5.76019, 11.604795], [3.553661, 7.403005, 10.789069], [7.150665, 5.002439, 10.004158], [1.782477, 6.59536, 9.182161], [3.539576, 8.223265, 8.436915], [7.123899, 5.806507, 7.614258], [1.784841, 7.501077, 6.791356], [1.788879, 5.10181, 5.3722], [6.89889, 6.769411, 5.379783]]}, "relaxed_by_dft_angstrom": {"symbols": ["Cu", "Cu", "Cu", "Cu", "Cu", "Cu", "Cu", "Cu", "Cu", "Cu", "Cu", "Cu", "Cu", "Cu", "Cu", "Cu", "Cu", "Cu", "Cu", "Cu", "Cu", "Cu", "Cu", "Cu", "Cu", "Cu", "Cu", "Cu", "Cu", "Cu", "Cu", "Cu", "Cu", "Cu", "Cu", "Cu", "Cu", "Cu", "Cu", "Cu", "Cu", "Cu", "Cu", "Cu", "Cu", "Cu", "Cu", "Cu", "Cu", "Cu", "Cu", "Cu", "Cu", "Cu", "Cu", "Cu", "Cu", "Cu", "Cu", "Cu", "Cu", "Cu", "Cu", "Cu", "Cu", "Cu", "Cu", "Cu", "Cu", "Cu", "Cu", "Cu", "Cu", "Cu", "Cu", "Cu", "Cu", "Cu", "Cu", "Cu", "Cu", "Cu", "Cu", "Cu", "Cu", "Cu", "Ca", "Cu"], "cell": [[7.1536, 0.0, 0.0], [0.0, 7.997968, 0.0], [1.758593, 0.866447, 18.300013]], "positions": [[3.566248, 0.93191, 14.1384], [5.348838, 2.354613, 15.263745], [3.558382, 3.944109, 15.76602], [3.55752, 1.499331, 16.679178], [5.341978, 3.138732, 17.509864], [7.170712, -0.150963, -0.001946], [1.795534, 1.424134, 0.758498], [3.578946, 3.059814, 1.554019], [3.547056, 0.631279, 2.445001], [1.794383, 2.253874, 3.041356], [1.791034, 7.926346, 4.213198], [5.356724, 2.596076, 13.018475], [3.564478, 4.178703, 12.462035], [3.571177, 1.759085, 11.607902], [5.357716, 3.413083, 10.747143], [1.781657, 1.008571, 10.042945], [3.568467, 2.625018, 9.208178], [5.360109, 4.234714, 8.361467], [1.783782, 1.851075, 7.664949], [3.598946, 3.398814, 6.782784], [3.6085, 1.026813, 5.990455], [1.785567, 2.380054, 5.321616], [5.352597, 4.935814, 14.141367], [7.13445, 6.365922, 15.299521], [5.345212, 7.943842, 15.796328], [5.346217, 5.506608, 16.698119], [7.133281, 7.151311, 17.562405], [1.797238, 3.852684, -0.042221], [3.583198, 5.44683, 0.796116], [5.37177, 7.082019, 1.642809], [5.3713, 4.642469, 2.407138], [3.599199, 6.196644, 3.144638], [3.695721, 3.673756, 4.012994], [7.146626, 6.579879, 13.049978], [5.355429, 8.171745, 12.476482], [5.357695, 5.747272, 11.626704], [7.162307, 7.399378, 10.790576], [3.566019, 5.001415, 10.009476], [5.359463, 6.597899, 9.279279], [7.181743, 8.222111, 8.441252], [3.599572, 5.811715, 7.621047], [5.362483, 7.481564, 6.997516], [5.36221, 4.91754, 5.787317], [3.831087, 6.780661, 5.3776], [7.135466, 0.933552, 14.136446], [1.767707, 2.353471, 15.267863], [7.135725, 3.945531, 15.776201], [7.13377, 1.491656, 16.678294], [1.770192, 3.139278, 17.511283], [3.576042, -0.150744, -0.003872], [5.37304, 1.416514, 0.733317], [7.164801, 3.060287, 1.554546], [7.193719, 0.631852, 2.449185], [5.369466, 2.204875, 2.978823], [5.365393, 8.065734, 4.071975], [1.780314, 2.591814, 13.02418], [7.147352, 4.178572, 12.462322], [7.143114, 1.759562, 11.607183], [1.781519, 3.412666, 10.76201], [5.358931, 0.995368, 10.030754], [7.150247, 2.625359, 9.207553], [1.783547, 4.240359, 8.361244], [5.361065, 1.816848, 7.681413], [7.124739, 3.399245, 6.782214], [7.116334, 1.025749, 5.990278], [5.363121, 2.480454, 5.3151], [1.773067, 4.94056, 14.141383], [3.558556, 6.364214, 15.296437], [1.771566, 7.943411, 15.795401], [1.768226, 5.505411, 16.699745], [3.555319, 7.149111, 17.560287], [5.37315, 3.85375, -0.029661], [7.161939, 5.44697, 0.796653], [1.794653, 7.052542, 1.672177], [1.79392, 4.62717, 2.4155], [7.14262, 6.19708, 3.144195], [7.039127, 3.670427, 4.013741], [3.566588, 6.578717, 13.046661], [1.778643, 8.176814, 12.490367], [1.779667, 5.759024, 11.608183], [3.554075, 7.399722, 10.789025], [7.15135, 5.001224, 10.009581], [1.782768, 6.596454, 9.183779], [3.539017, 8.222465, 8.43961], [7.121996, 5.811273, 7.620095], [1.784472, 7.508749, 6.789991], [1.788008, 5.097743, 5.372045], [6.895295, 6.778598, 5.376492]]}}, {"cell": "Σ5(210) tilt boundary with one Ca", "site": "in place of one Cu, 0.7 Å from site 1, with like sites only 2.27 Å apart, 13 neighbours at 2.43–3.33 Å and the next at 3.62", "energy_from_the_grain_eV": -0.973, "k_mesh": [5, 4, 2], "energy_eV": -578731.2212836599, "stress_GPa": [[-0.4366, 0.02, -0.0629], [0.02, -0.363, 0.4586], [-0.0629, 0.4586, -2.1109]], "total_site_moment_bohr_magnetons": 0.0, "start_made_by": "relaxation in the learned potential PET-OMat", "start_angstrom": {"symbols": ["Cu", "Cu", "Cu", "Cu", "Cu", "Cu", "Cu", "Cu", "Cu", "Cu", "Cu", "Cu", "Cu", "Cu", "Cu", "Cu", "Cu", "Cu", "Cu", "Cu", "Cu", "Cu", "Cu", "Cu", "Cu", "Cu", "Cu", "Cu", "Cu", "Cu", "Cu", "Cu", "Cu", "Cu", "Cu", "Cu", "Cu", "Cu", "Cu", "Cu", "Cu", "Cu", "Cu", "Cu", "Cu", "Cu", "Cu", "Cu", "Cu", "Cu", "Cu", "Cu", "Cu", "Cu", "Cu", "Cu", "Cu", "Cu", "Cu", "Cu", "Cu", "Cu", "Cu", "Cu", "Cu", "Cu", "Cu", "Cu", "Cu", "Cu", "Cu", "Cu", "Cu", "Cu", "Cu", "Cu", "Cu", "Cu", "Cu", "Cu", "Cu", "Cu", "Cu", "Cu", "Cu", "Cu", "Cu", "Ca"], "cell": [[7.1536, 0.0, 0.0], [0.0, 7.997968, 0.0], [1.758593, 0.866447, 18.300013]], "positions": [[3.555322, 0.988226, 14.168067], [5.346423, 2.644031, 15.272823], [3.562991, 4.238805, 15.800643], [3.533377, 1.824274, 16.687371], [5.345569, 3.485069, 17.516893], [7.163769, 0.194277, 0.056445], [1.78813, 1.803312, 0.766789], [3.584024, 3.503215, 1.546722], [3.583126, 0.986025, 2.396389], [1.955559, 2.628878, 3.037836], [1.909277, 8.089049, 4.102668], [5.352708, 2.351522, 13.030159], [3.566891, 3.938233, 12.54417], [3.569906, 1.485871, 11.625738], [5.362621, 3.136904, 10.792867], [1.768758, 0.717612, 10.03437], [3.569735, 2.29162, 9.270093], [5.372624, 3.902951, 8.450799], [1.73801, 1.483106, 7.634267], [3.571609, 3.006036, 6.964235], [3.575324, 0.650582, 5.986655], [1.931268, 2.278612, 5.337377], [5.349597, 4.977248, 14.146025], [7.135126, 6.652699, 15.22497], [5.34798, 8.238138, 15.788699], [5.347138, 5.81472, 16.651506], [7.141654, 7.471415, 17.481335], [1.793521, 4.192846, -0.037197], [3.586655, 5.782802, 0.707532], [5.254011, 7.443841, 1.519237], [5.455111, 5.034472, 2.468795], [3.587311, 6.508683, 3.041721], [3.58401, 4.12658, 4.16068], [7.143114, 6.345134, 12.986372], [5.358038, 7.940006, 12.558509], [5.353944, 5.503788, 11.592695], [7.143927, 7.149683, 10.7508], [3.568949, 4.71132, 10.042321], [5.366141, 6.32112, 9.200585], [7.147673, 7.907666, 8.35859], [3.568398, 5.535904, 7.687717], [5.388233, 7.133021, 6.781937], [5.171981, 4.597594, 6.087291], [3.57239, 6.328692, 5.336433], [7.14842, 0.992318, 14.16761], [1.769986, 2.665027, 15.255281], [7.131897, 4.239163, 15.798247], [7.159396, 1.824735, 16.687118], [1.769003, 3.474558, 17.53149], [3.587119, 0.221996, -0.097178], [5.384267, 1.803444, 0.766014], [7.163306, 3.438243, 1.634424], [7.161268, 1.206751, 2.656268], [5.212003, 2.627974, 3.035361], [5.250842, 8.097179, 4.103479], [1.780405, 2.349421, 13.017653], [7.142878, 3.934995, 12.559874], [7.141514, 1.497293, 11.619424], [1.773574, 3.13805, 10.787306], [5.36883, 0.717, 10.033982], [7.146055, 2.310283, 9.215802], [1.767289, 3.904444, 8.446936], [5.404207, 1.483215, 7.633315], [7.149108, 3.155255, 6.761954], [7.14986, 0.763414, 5.795207], [5.217035, 2.285253, 5.336716], [1.777656, 4.980822, 14.140098], [3.557953, 6.651161, 15.226541], [1.770545, 8.242632, 15.816745], [1.768995, 5.79742, 16.628628], [3.550927, 7.471577, 17.480876], [5.380234, 4.192002, -0.037404], [7.164148, 5.732617, 0.666858], [1.918156, 7.441825, 1.518307], [1.714105, 5.036611, 2.47835], [7.162993, 6.906278, 2.669649], [7.157074, 3.282813, 4.249065], [3.56697, 6.350934, 12.98694], [1.77501, 7.937461, 12.545226], [1.780701, 5.502752, 11.591972], [3.569547, 7.146006, 10.748893], [7.145064, 4.713986, 10.060181], [1.772013, 6.321833, 9.201448], [3.570099, 7.938485, 8.40821], [7.147675, 5.489434, 7.650088], [1.754682, 7.133414, 6.779302], [1.972666, 4.594758, 6.076891], [7.144827, 5.953233, 4.90861]]}, "relaxed_by_dft_angstrom": {"symbols": ["Cu", "Cu", "Cu", "Cu", "Cu", "Cu", "Cu", "Cu", "Cu", "Cu", "Cu", "Cu", "Cu", "Cu", "Cu", "Cu", "Cu", "Cu", "Cu", "Cu", "Cu", "Cu", "Cu", "Cu", "Cu", "Cu", "Cu", "Cu", "Cu", "Cu", "Cu", "Cu", "Cu", "Cu", "Cu", "Cu", "Cu", "Cu", "Cu", "Cu", "Cu", "Cu", "Cu", "Cu", "Cu", "Cu", "Cu", "Cu", "Cu", "Cu", "Cu", "Cu", "Cu", "Cu", "Cu", "Cu", "Cu", "Cu", "Cu", "Cu", "Cu", "Cu", "Cu", "Cu", "Cu", "Cu", "Cu", "Cu", "Cu", "Cu", "Cu", "Cu", "Cu", "Cu", "Cu", "Cu", "Cu", "Cu", "Cu", "Cu", "Cu", "Cu", "Cu", "Cu", "Cu", "Cu", "Cu", "Ca"], "cell": [[7.1536, 0.0, 0.0], [0.0, 7.997968, 0.0], [1.758593, 0.866447, 18.300013]], "positions": [[3.554912, 0.973131, 14.168071], [5.346684, 2.628864, 15.270538], [3.56235, 4.22734, 15.805447], [3.535046, 1.817491, 16.684716], [5.345875, 3.478857, 17.509262], [7.163419, 0.196211, 0.046817], [1.792158, 1.8086, 0.760974], [3.58381, 3.495389, 1.53214], [3.583322, 0.990924, 2.383952], [1.959334, 2.632539, 3.038891], [1.907628, 8.11467, 4.108053], [5.352212, 2.349418, 13.033427], [3.567299, 3.936877, 12.536951], [3.569371, 1.485996, 11.628775], [5.362328, 3.134083, 10.796481], [1.767367, 0.718496, 10.035439], [3.569889, 2.294608, 9.274374], [5.374342, 3.905474, 8.458211], [1.74033, 1.488323, 7.63924], [3.571721, 3.008417, 6.976563], [3.575935, 0.658937, 5.991982], [1.937976, 2.292725, 5.343395], [5.349684, 4.966891, 14.146339], [7.133996, 6.637676, 15.227128], [5.348938, 8.226332, 15.798076], [5.347078, 5.808641, 16.650839], [7.138827, 7.465841, 17.482901], [1.791182, 4.193594, -0.047585], [3.586928, 5.785862, 0.711807], [5.259176, 7.450261, 1.523724], [5.43083, 5.03833, 2.426865], [3.586465, 6.52173, 3.054852], [3.580849, 4.138784, 4.164384], [7.142989, 6.349655, 12.991202], [5.357823, 7.938385, 12.536052], [5.353925, 5.503258, 11.5976], [7.143353, 7.151377, 10.753316], [3.568837, 4.711239, 10.049026], [5.369733, 6.322704, 9.204898], [7.147476, 7.91071, 8.358758], [3.567979, 5.547797, 7.703504], [5.39114, 7.138563, 6.782499], [5.158382, 4.606891, 6.111189], [3.57187, 6.337425, 5.346677], [7.148957, 0.974499, 14.165424], [1.771196, 2.650155, 15.256659], [7.133538, 4.226619, 15.80398], [7.15848, 1.817932, 16.683143], [1.769423, 3.471319, 17.529989], [3.587626, 0.219587, -0.095989], [5.379703, 1.809263, 0.760181], [7.162688, 3.448025, 1.637196], [7.159388, 1.201615, 2.596368], [5.207108, 2.634422, 3.0369], [5.251114, 8.122836, 4.108179], [1.780761, 2.348361, 13.022439], [7.142207, 3.935252, 12.550696], [7.141794, 1.500443, 11.623105], [1.774312, 3.135824, 10.791794], [5.370235, 0.717748, 10.033991], [7.146058, 2.312232, 9.218667], [1.76553, 3.906531, 8.454547], [5.402454, 1.489355, 7.638254], [7.149004, 3.164614, 6.760728], [7.1498, 0.776213, 5.819074], [5.21081, 2.300385, 5.342041], [1.77706, 4.973492, 14.140411], [3.56124, 6.638172, 15.225898], [1.7708, 8.230353, 15.826143], [1.770127, 5.794413, 16.623707], [3.554041, 7.465323, 17.481587], [5.382424, 4.193063, -0.047508], [7.163405, 5.740122, 0.664777], [1.913255, 7.448762, 1.521423], [1.738433, 5.038848, 2.432233], [7.163434, 6.901548, 2.674531], [7.157811, 3.234562, 4.246114], [3.566966, 6.353894, 12.989658], [1.775107, 7.934866, 12.52519], [1.780857, 5.503166, 11.596308], [3.570287, 7.146609, 10.746926], [7.145212, 4.714427, 10.067782], [1.768977, 6.32466, 9.206619], [3.570038, 7.943406, 8.407401], [7.148538, 5.49483, 7.657949], [1.751939, 7.139054, 6.780157], [1.984975, 4.603781, 6.10185], [7.144349, 5.92375, 4.897417]]}}, {"cell": "clean Σ9(221) tilt boundary", "dft_version": "0.2.0", "k_mesh": [4, 4, 2], "energy_eV": -636592.3994712739, "stress_GPa": [[0.9708, -0.0, -0.0], [-0.0, -0.3315, -0.0619], [-0.0, -0.0619, -0.0917]], "total_site_moment_bohr_magnetons": 0.0, "start_made_by": "relaxation in the learned potential PET-OMat", "start_angstrom": {"symbols": ["Cu", "Cu", "Cu", "Cu", "Cu", "Cu", "Cu", "Cu", "Cu", "Cu", "Cu", "Cu", "Cu", "Cu", "Cu", "Cu", "Cu", "Cu", "Cu", "Cu", "Cu", "Cu", "Cu", "Cu", "Cu", "Cu", "Cu", "Cu", "Cu", "Cu", "Cu", "Cu", "Cu", "Cu", "Cu", "Cu", "Cu", "Cu", "Cu", "Cu", "Cu", "Cu", "Cu", "Cu", "Cu", "Cu", "Cu", "Cu", "Cu", "Cu", "Cu", "Cu", "Cu", "Cu", "Cu", "Cu", "Cu", "Cu", "Cu", "Cu", "Cu", "Cu", "Cu", "Cu", "Cu", "Cu", "Cu", "Cu", "Cu", "Cu", "Cu", "Cu", "Cu", "Cu", "Cu", "Cu", "Cu", "Cu", "Cu", "Cu", "Cu", "Cu", "Cu", "Cu", "Cu", "Cu", "Cu", "Cu", "Cu", "Cu", "Cu", "Cu", "Cu", "Cu", "Cu", "Cu"], "cell": [[7.587539, -0.0, -0.0], [-0.0, 7.587539, -0.0], [-0.0, 2.402721, 19.598203]], "positions": [[5.68812, 9.375625, 15.15162], [6.95271, 3.921961, 15.783178], [5.68812, 6.052104, 16.300645], [6.95271, 8.132839, 16.919518], [5.68812, 2.650113, 17.546011], [6.95271, 4.77967, 18.116128], [5.68812, 6.873918, 18.711357], [6.95271, 8.972831, 19.317715], [0.629761, 1.107482, 0.306869], [1.894351, 3.206395, 0.913228], [0.629761, 5.300643, 1.508456], [1.894351, 7.430201, 2.078573], [0.629761, 1.947474, 2.705067], [1.894351, 4.02821, 3.323939], [0.629761, 6.158352, 3.841406], [1.894351, 0.704688, 4.472964], [6.95271, 7.332763, 14.467547], [6.95271, 3.095107, 13.490438], [5.68812, 5.159107, 13.942937], [0.629761, 6.926762, 12.363475], [6.95271, 8.973816, 11.868933], [0.629761, 3.618457, 11.425226], [6.95271, 5.651525, 10.679329], [0.629761, 7.741264, 10.023437], [6.95271, 2.33905, 9.601147], [0.629761, 4.428788, 8.945255], [6.95271, 6.461857, 8.199358], [0.629761, 1.106497, 7.755652], [6.95271, 3.153552, 7.26111], [1.894351, 4.921206, 5.681647], [0.629761, 6.985206, 6.134146], [0.629761, 2.74755, 5.157038], [0.629761, 9.375625, 15.15162], [1.894351, 3.921961, 15.783178], [0.629761, 6.052104, 16.300645], [1.894351, 8.132839, 16.919518], [0.629761, 2.650113, 17.546011], [1.894351, 4.77967, 18.116128], [0.629761, 6.873918, 18.711357], [1.894351, 8.972831, 19.317715], [3.15894, 1.107482, 0.306869], [4.42353, 3.206395, 0.913228], [3.15894, 5.300643, 1.508456], [4.42353, 7.430201, 2.078573], [3.15894, 1.947474, 2.705067], [4.42353, 4.02821, 3.323939], [3.15894, 6.158352, 3.841406], [4.42353, 0.704688, 4.472964], [1.894351, 7.332763, 14.467547], [1.894351, 3.095107, 13.490438], [0.629761, 5.159107, 13.942937], [3.15894, 6.926762, 12.363475], [1.894351, 8.973816, 11.868933], [3.15894, 3.618457, 11.425226], [1.894351, 5.651525, 10.679329], [3.15894, 7.741264, 10.023437], [1.894351, 2.33905, 9.601147], [3.15894, 4.428788, 8.945255], [1.894351, 6.461857, 8.199358], [3.15894, 1.106497, 7.755652], [1.894351, 3.153552, 7.26111], [4.42353, 4.921206, 5.681647], [3.15894, 6.985206, 6.134146], [3.15894, 2.74755, 5.157038], [3.15894, 9.375625, 15.15162], [4.42353, 3.921961, 15.783178], [3.15894, 6.052104, 16.300645], [4.42353, 8.132839, 16.919518], [3.15894, 2.650113, 17.546011], [4.42353, 4.77967, 18.116128], [3.15894, 6.873918, 18.711357], [4.42353, 8.972831, 19.317715], [5.68812, 1.107482, 0.306869], [6.95271, 3.206395, 0.913228], [5.68812, 5.300643, 1.508456], [6.95271, 7.430201, 2.078573], [5.68812, 1.947474, 2.705067], [6.95271, 4.02821, 3.323939], [5.68812, 6.158352, 3.841406], [6.95271, 0.704688, 4.472964], [4.42353, 7.332763, 14.467547], [4.42353, 3.095107, 13.490438], [3.15894, 5.159107, 13.942937], [5.68812, 6.926762, 12.363475], [4.42353, 8.973816, 11.868933], [5.68812, 3.618457, 11.425226], [4.42353, 5.651525, 10.679329], [5.68812, 7.741264, 10.023437], [4.42353, 2.33905, 9.601147], [5.68812, 4.428788, 8.945255], [4.42353, 6.461857, 8.199358], [5.68812, 1.106497, 7.755652], [4.42353, 3.153552, 7.26111], [6.95271, 4.921206, 5.681647], [5.68812, 6.985206, 6.134146], [5.68812, 2.74755, 5.157038]]}, "relaxed_by_dft_angstrom": {"symbols": ["Cu", "Cu", "Cu", "Cu", "Cu", "Cu", "Cu", "Cu", "Cu", "Cu", "Cu", "Cu", "Cu", "Cu", "Cu", "Cu", "Cu", "Cu", "Cu", "Cu", "Cu", "Cu", "Cu", "Cu", "Cu", "Cu", "Cu", "Cu", "Cu", "Cu", "Cu", "Cu", "Cu", "Cu", "Cu", "Cu", "Cu", "Cu", "Cu", "Cu", "Cu", "Cu", "Cu", "Cu", "Cu", "Cu", "Cu", "Cu", "Cu", "Cu", "Cu", "Cu", "Cu", "Cu", "Cu", "Cu", "Cu", "Cu", "Cu", "Cu", "Cu", "Cu", "Cu", "Cu", "Cu", "Cu", "Cu", "Cu", "Cu", "Cu", "Cu", "Cu", "Cu", "Cu", "Cu", "Cu", "Cu", "Cu", "Cu", "Cu", "Cu", "Cu", "Cu", "Cu", "Cu", "Cu", "Cu", "Cu", "Cu", "Cu", "Cu", "Cu", "Cu", "Cu", "Cu", "Cu"], "cell": [[7.587539, 0.0, 0.0], [0.0, 7.587539, 0.0], [0.0, 2.402721, 19.598203]], "positions": [[5.68812, 9.375625, 15.15162], [6.95271, 3.921961, 15.783178], [5.68812, 6.052104, 16.300645], [6.95271, 8.132839, 16.919518], [5.68812, 2.650113, 17.546011], [6.95271, 4.77967, 18.116128], [5.68812, 6.873918, 18.711357], [6.95271, 8.972831, 19.317715], [0.629761, 1.107482, 0.306869], [1.894351, 3.206395, 0.913228], [0.629761, 5.300643, 1.508456], [1.894351, 7.430201, 2.078573], [0.629761, 1.947474, 2.705067], [1.894351, 4.02821, 3.323939], [0.629761, 6.158352, 3.841406], [1.894351, 0.704688, 4.472964], [6.95271, 7.332763, 14.467547], [6.95271, 3.095107, 13.490438], [5.68812, 5.159107, 13.942937], [0.629761, 6.926762, 12.363475], [6.95271, 8.973816, 11.868933], [0.629761, 3.618457, 11.425226], [6.95271, 5.651525, 10.679329], [0.629761, 7.741264, 10.023437], [6.95271, 2.33905, 9.601147], [0.629761, 4.428788, 8.945255], [6.95271, 6.461857, 8.199358], [0.629761, 1.106497, 7.755652], [6.95271, 3.153552, 7.26111], [1.894351, 4.921206, 5.681647], [0.629761, 6.985206, 6.134146], [0.629761, 2.74755, 5.157038], [0.629761, 9.375625, 15.15162], [1.894351, 3.921961, 15.783178], [0.629761, 6.052104, 16.300645], [1.894351, 8.132839, 16.919518], [0.629761, 2.650113, 17.546011], [1.894351, 4.77967, 18.116128], [0.629761, 6.873918, 18.711357], [1.894351, 8.972831, 19.317715], [3.15894, 1.107482, 0.306869], [4.42353, 3.206395, 0.913228], [3.15894, 5.300643, 1.508456], [4.42353, 7.430201, 2.078573], [3.15894, 1.947474, 2.705067], [4.42353, 4.02821, 3.323939], [3.15894, 6.158352, 3.841406], [4.42353, 0.704688, 4.472964], [1.894351, 7.332763, 14.467547], [1.894351, 3.095107, 13.490438], [0.629761, 5.159107, 13.942937], [3.15894, 6.926762, 12.363475], [1.894351, 8.973816, 11.868933], [3.15894, 3.618457, 11.425226], [1.894351, 5.651525, 10.679329], [3.15894, 7.741264, 10.023437], [1.894351, 2.33905, 9.601147], [3.15894, 4.428788, 8.945255], [1.894351, 6.461857, 8.199358], [3.15894, 1.106497, 7.755652], [1.894351, 3.153552, 7.26111], [4.42353, 4.921206, 5.681647], [3.15894, 6.985206, 6.134146], [3.15894, 2.74755, 5.157038], [3.15894, 9.375625, 15.15162], [4.42353, 3.921961, 15.783178], [3.15894, 6.052104, 16.300645], [4.42353, 8.132839, 16.919518], [3.15894, 2.650113, 17.546011], [4.42353, 4.77967, 18.116128], [3.15894, 6.873918, 18.711357], [4.42353, 8.972831, 19.317715], [5.68812, 1.107482, 0.306869], [6.95271, 3.206395, 0.913228], [5.68812, 5.300643, 1.508456], [6.95271, 7.430201, 2.078573], [5.68812, 1.947474, 2.705067], [6.95271, 4.02821, 3.323939], [5.68812, 6.158352, 3.841406], [6.95271, 0.704688, 4.472964], [4.42353, 7.332763, 14.467547], [4.42353, 3.095107, 13.490438], [3.15894, 5.159107, 13.942937], [5.68812, 6.926762, 12.363475], [4.42353, 8.973816, 11.868933], [5.68812, 3.618457, 11.425226], [4.42353, 5.651525, 10.679329], [5.68812, 7.741264, 10.023437], [4.42353, 2.33905, 9.601147], [5.68812, 4.428788, 8.945255], [4.42353, 6.461857, 8.199358], [5.68812, 1.106497, 7.755652], [4.42353, 3.153552, 7.26111], [6.95271, 4.921206, 5.681647], [5.68812, 6.985206, 6.134146], [5.68812, 2.74755, 5.157038]]}}, {"cell": "Σ9(221) tilt boundary with one Ca", "site": "in place of one Cu, 0.6 Å from site 3, with like sites only 2.53 Å apart, 17 neighbours at 2.53–3.47 Å and the next at 3.78", "energy_from_the_grain_eV": -1.187, "k_mesh": [4, 4, 2], "energy_eV": -631782.6342857488, "stress_GPa": [[-0.575, -0.0, -0.0], [-0.0, -1.9711, -0.1636], [-0.0, -0.1636, -2.3067]], "total_site_moment_bohr_magnetons": 0.0, "start_made_by": "relaxation in the learned potential PET-OMat", "start_angstrom": {"symbols": ["Cu", "Cu", "Cu", "Cu", "Cu", "Cu", "Cu", "Cu", "Cu", "Cu", "Cu", "Cu", "Cu", "Cu", "Cu", "Cu", "Cu", "Cu", "Cu", "Cu", "Cu", "Cu", "Cu", "Cu", "Cu", "Cu", "Cu", "Cu", "Cu", "Cu", "Cu", "Cu", "Cu", "Cu", "Cu", "Cu", "Cu", "Cu", "Cu", "Cu", "Cu", "Cu", "Cu", "Cu", "Cu", "Cu", "Cu", "Cu", "Cu", "Cu", "Cu", "Cu", "Cu", "Cu", "Cu", "Cu", "Cu", "Cu", "Cu", "Cu", "Cu", "Cu", "Cu", "Cu", "Cu", "Cu", "Cu", "Cu", "Cu", "Cu", "Cu", "Cu", "Cu", "Cu", "Cu", "Cu", "Cu", "Cu", "Cu", "Cu", "Cu", "Cu", "Cu", "Cu", "Ca", "Cu", "Cu", "Cu", "Cu", "Cu", "Cu", "Cu", "Cu", "Cu", "Cu", "Cu"], "cell": [[7.587539, 0.0, 0.0], [0.0, 7.587539, 0.0], [0.0, 2.402721, 19.598203]], "positions": [[5.655205, 9.459496, 15.15141], [6.975079, 3.92256, 15.846216], [5.710405, 6.107589, 16.459069], [6.953741, 8.19657, 16.892449], [5.692362, 2.692172, 17.597666], [6.968559, 4.813308, 18.15829], [5.69203, 6.940986, 18.76126], [6.954926, 9.011683, 19.336287], [0.630705, 1.136394, 0.333079], [1.891287, 3.256368, 0.917236], [0.630705, 5.343044, 1.504988], [1.894878, 7.460781, 2.10098], [0.630705, 1.989746, 2.690776], [1.893925, 4.083403, 3.314552], [0.630705, 6.177448, 3.851289], [1.89461, 0.74826, 4.462899], [6.945312, 7.46864, 14.330567], [6.912987, 3.13107, 13.457562], [5.797122, 5.265092, 14.231406], [0.630705, 6.745747, 12.255425], [7.037535, 8.879262, 11.885485], [0.630705, 3.593005, 11.404639], [6.985937, 5.558343, 10.46155], [0.630705, 7.685576, 9.98646], [6.943182, 2.293506, 9.619547], [0.630705, 4.311189, 8.767399], [6.958101, 6.39542, 8.116402], [0.630705, 1.039205, 7.790166], [6.946588, 2.995687, 7.168417], [1.895992, 4.933175, 5.747027], [0.630705, 7.019299, 6.094248], [0.630705, 2.804628, 5.080358], [0.630705, 9.439637, 15.127802], [1.87387, 3.92256, 15.846216], [0.630705, 6.122209, 16.263594], [1.895207, 8.19657, 16.892449], [0.630705, 2.668965, 17.580039], [1.880389, 4.813308, 18.15829], [0.630705, 6.926712, 18.687917], [1.894022, 9.011683, 19.336287], [3.155704, 1.146779, 0.347346], [4.424474, 3.260512, 0.945332], [3.159349, 5.351058, 1.532538], [4.424474, 7.467051, 2.112171], [3.157847, 1.993194, 2.70089], [4.424474, 4.088065, 3.330648], [3.159772, 6.182083, 3.870628], [4.424474, 0.750852, 4.467727], [1.903636, 7.46864, 14.330567], [1.935961, 3.13107, 13.457562], [0.630705, 5.166208, 13.990135], [3.095835, 6.506756, 12.295285], [1.811414, 8.879262, 11.885485], [3.139914, 3.647589, 11.362796], [1.863012, 5.558343, 10.46155], [3.14711, 7.666921, 10.065823], [1.905766, 2.293506, 9.619547], [3.164053, 4.330115, 8.775666], [1.890848, 6.39542, 8.116402], [3.159156, 1.025813, 7.843898], [1.90236, 2.995687, 7.168417], [4.424474, 4.937387, 5.768382], [3.16152, 7.035015, 6.113118], [3.15938, 2.807315, 5.08086], [3.193744, 9.459496, 15.15141], [4.424474, 3.97863, 15.895079], [3.138544, 6.107589, 16.459069], [4.424474, 8.208895, 16.966647], [3.156587, 2.692172, 17.597666], [4.424474, 4.821947, 18.204014], [3.156919, 6.940986, 18.76126], [4.424474, 9.027091, 19.359528], [5.693245, 1.146779, 0.347346], [6.957662, 3.256368, 0.917236], [5.6896, 5.351058, 1.532538], [6.954071, 7.460781, 2.10098], [5.691101, 1.993194, 2.70089], [6.955023, 4.083403, 3.314552], [5.689176, 6.182083, 3.870628], [6.954339, 0.74826, 4.462899], [4.424474, 7.256828, 14.640845], [4.424474, 3.543551, 13.498038], [3.051827, 5.265092, 14.231406], [5.753113, 6.506756, 12.295285], [4.424474, 8.847, 12.409345], [5.709035, 3.647589, 11.362796], [4.424474, 5.567351, 10.490744], [5.701838, 7.666921, 10.065823], [4.424474, 2.290409, 9.625124], [5.684896, 4.330115, 8.775666], [4.424474, 6.415531, 8.148196], [5.689792, 1.025813, 7.843898], [4.424474, 2.986995, 7.168457], [6.952956, 4.933175, 5.747027], [5.687428, 7.035015, 6.113118], [5.689568, 2.807315, 5.08086]]}, "relaxed_by_dft_angstrom": {"symbols": ["Cu", "Cu", "Cu", "Cu", "Cu", "Cu", "Cu", "Cu", "Cu", "Cu", "Cu", "Cu", "Cu", "Cu", "Cu", "Cu", "Cu", "Cu", "Cu", "Cu", "Cu", "Cu", "Cu", "Cu", "Cu", "Cu", "Cu", "Cu", "Cu", "Cu", "Cu", "Cu", "Cu", "Cu", "Cu", "Cu", "Cu", "Cu", "Cu", "Cu", "Cu", "Cu", "Cu", "Cu", "Cu", "Cu", "Cu", "Cu", "Cu", "Cu", "Cu", "Cu", "Cu", "Cu", "Cu", "Cu", "Cu", "Cu", "Cu", "Cu", "Cu", "Cu", "Cu", "Cu", "Cu", "Cu", "Cu", "Cu", "Cu", "Cu", "Cu", "Cu", "Cu", "Cu", "Cu", "Cu", "Cu", "Cu", "Cu", "Cu", "Cu", "Cu", "Cu", "Cu", "Ca", "Cu", "Cu", "Cu", "Cu", "Cu", "Cu", "Cu", "Cu", "Cu", "Cu", "Cu"], "cell": [[7.587539, 0.0, 0.0], [0.0, 7.587539, 0.0], [0.0, 2.402721, 19.598203]], "positions": [[5.656758, 9.467006, 15.155168], [6.97335, 3.927071, 15.841432], [5.712076, 6.110284, 16.452018], [6.953763, 8.202659, 16.894879], [5.693173, 2.69631, 17.596245], [6.967764, 4.818084, 18.158402], [5.692432, 6.94368, 18.757114], [6.955223, 9.016291, 19.33743], [0.630705, 1.136808, 0.329723], [1.892518, 3.255896, 0.918689], [0.630705, 5.342459, 1.504818], [1.89546, 7.461867, 2.102638], [0.630705, 1.987267, 2.69012], [1.894121, 4.082791, 3.31282], [0.630705, 6.179476, 3.851215], [1.894888, 0.743292, 4.463593], [6.94303, 7.462981, 14.353653], [6.915974, 3.137228, 13.451582], [5.785259, 5.263253, 14.222362], [0.630705, 6.752195, 12.264777], [7.040527, 8.881648, 11.874862], [0.630705, 3.581541, 11.386428], [6.985249, 5.557817, 10.474023], [0.630705, 7.67999, 9.987116], [6.941123, 2.281641, 9.610507], [0.630705, 4.306235, 8.784877], [6.958356, 6.389591, 8.123092], [0.630705, 1.034798, 7.789613], [6.948747, 3.001622, 7.173786], [1.894399, 4.927381, 5.731184], [0.630705, 7.010752, 6.097736], [0.630705, 2.802509, 5.077185], [0.630705, 9.44568, 15.128238], [1.875599, 3.927071, 15.841432], [0.630705, 6.121496, 16.27437], [1.895186, 8.202659, 16.894879], [0.630705, 2.675234, 17.574864], [1.881185, 4.818084, 18.158402], [0.630705, 6.930934, 18.69101], [1.893725, 9.016291, 19.33743], [3.15585, 1.148816, 0.345812], [4.424474, 3.260718, 0.946203], [3.159438, 5.351206, 1.529657], [4.424474, 7.468467, 2.11395], [3.158297, 1.991426, 2.704754], [4.424474, 4.088089, 3.329145], [3.159898, 6.182631, 3.870722], [4.424474, 0.746376, 4.471075], [1.905918, 7.462981, 14.353653], [1.932974, 3.137228, 13.451582], [0.630705, 5.176602, 14.003929], [3.080856, 6.521114, 12.299828], [1.808421, 8.881648, 11.874862], [3.138767, 3.636733, 11.349879], [1.863699, 5.557817, 10.474023], [3.143733, 7.661009, 10.052502], [1.907826, 2.281641, 9.610507], [3.164884, 4.329514, 8.789839], [1.890592, 6.389591, 8.123092], [3.161298, 1.025032, 7.833184], [1.900201, 3.001622, 7.173786], [4.424474, 4.931728, 5.75281], [3.161338, 7.022077, 6.116453], [3.159237, 2.807303, 5.081176], [3.192191, 9.467006, 15.155168], [4.424474, 3.984698, 15.896632], [3.136872, 6.110284, 16.452018], [4.424474, 8.213356, 16.96927], [3.155776, 2.69631, 17.596245], [4.424474, 4.828673, 18.202767], [3.156517, 6.94368, 18.757114], [4.424474, 9.031005, 19.360546], [5.693098, 1.148816, 0.345812], [6.956431, 3.255896, 0.918689], [5.689511, 5.351206, 1.529657], [6.953488, 7.461867, 2.102638], [5.690651, 1.991426, 2.704754], [6.954827, 4.082791, 3.31282], [5.68905, 6.182631, 3.870722], [6.95406, 0.743292, 4.463593], [4.424474, 7.264196, 14.65], [4.424474, 3.530802, 13.502029], [3.06369, 5.263253, 14.222362], [5.768092, 6.521114, 12.299828], [4.424474, 8.840967, 12.40778], [5.710181, 3.636733, 11.349879], [4.424474, 5.569269, 10.510169], [5.705215, 7.661009, 10.052502], [4.424474, 2.28695, 9.611435], [5.684064, 4.329514, 8.789839], [4.424474, 6.413455, 8.157214], [5.687651, 1.025032, 7.833184], [4.424474, 2.995887, 7.173226], [6.954549, 4.927381, 5.731184], [5.68761, 7.022077, 6.116453], [5.689711, 2.807303, 5.081176]]}}, {"cell": "Σ9(221) tilt boundary with one Ca", "site": "in place of one Cu, 0.5 Å from site 4, with like sites only 2.53 Å apart, 17 neighbours at 2.53–3.46 Å and the next at 3.78", "energy_from_the_grain_eV": -1.124, "k_mesh": [4, 4, 2], "energy_eV": -631782.5672643433, "stress_GPa": [[-0.5791, -0.0, -0.0], [-0.0, -1.8616, 0.2246], [-0.0, 0.2246, -2.3593]], "total_site_moment_bohr_magnetons": 0.0, "start_made_by": "relaxation in the learned potential PET-OMat", "start_angstrom": {"symbols": ["Cu", "Cu", "Cu", "Cu", "Cu", "Cu", "Cu", "Cu", "Cu", "Cu", "Cu", "Cu", "Cu", "Cu", "Cu", "Cu", "Cu", "Cu", "Cu", "Cu", "Cu", "Cu", "Cu", "Cu", "Cu", "Cu", "Cu", "Cu", "Cu", "Cu", "Cu", "Cu", "Cu", "Cu", "Cu", "Cu", "Cu", "Cu", "Cu", "Cu", "Cu", "Cu", "Cu", "Cu", "Cu", "Cu", "Cu", "Cu", "Cu", "Cu", "Cu", "Cu", "Cu", "Cu", "Cu", "Cu", "Cu", "Cu", "Cu", "Cu", "Cu", "Ca", "Cu", "Cu", "Cu", "Cu", "Cu", "Cu", "Cu", "Cu", "Cu", "Cu", "Cu", "Cu", "Cu", "Cu", "Cu", "Cu", "Cu", "Cu", "Cu", "Cu", "Cu", "Cu", "Cu", "Cu", "Cu", "Cu", "Cu", "Cu", "Cu", "Cu", "Cu", "Cu", "Cu", "Cu"], "cell": [[7.587539, 0.0, 0.0], [0.0, 7.587539, 0.0], [0.0, 2.402721, 19.598203]], "positions": [[5.688259, 9.379422, 15.145942], [6.957824, 3.92454, 15.802372], [5.689757, 6.077581, 16.305387], [6.953172, 8.148517, 16.902566], [5.689937, 2.659656, 17.543018], [6.952719, 4.805129, 18.100061], [5.688678, 6.903263, 18.696233], [6.953098, 8.987012, 19.296734], [0.630705, 1.141832, 0.264664], [1.897294, 3.248438, 0.875749], [0.630705, 5.317193, 1.48302], [1.891471, 7.459175, 2.013105], [0.630705, 2.015501, 2.627929], [1.908819, 4.065718, 3.321627], [0.630705, 6.188528, 3.783412], [1.862825, 0.737075, 4.325932], [6.960628, 7.348428, 14.43817], [6.95662, 3.108254, 13.514559], [5.69078, 5.145406, 14.02007], [0.630705, 6.835917, 12.31278], [6.967235, 8.924213, 11.970697], [0.630705, 3.628558, 11.469721], [6.950293, 5.593221, 10.601947], [0.630705, 7.704394, 10.00616], [6.975647, 2.349071, 9.693804], [0.630705, 4.365368, 8.884784], [6.941879, 6.363518, 8.112012], [0.630705, 1.111093, 7.792972], [6.914994, 3.114765, 7.214911], [1.815126, 4.982782, 5.660111], [0.630705, 7.09757, 6.073131], [0.630705, 2.757878, 5.128444], [0.630705, 9.379967, 15.150089], [1.891125, 3.92454, 15.802372], [0.630705, 6.072903, 16.286801], [1.895777, 8.148517, 16.902566], [0.630705, 2.658216, 17.539702], [1.89623, 4.805129, 18.100061], [0.630705, 6.898731, 18.683086], [1.895851, 8.987012, 19.296734], [3.162003, 1.135647, 0.27688], [4.424475, 3.246439, 0.873692], [3.160017, 5.326199, 1.504102], [4.424475, 7.447488, 2.040366], [3.162855, 1.997619, 2.633778], [4.424475, 4.069595, 3.319412], [3.147551, 6.209337, 3.845445], [4.424475, 0.731143, 4.3549], [1.888321, 7.348428, 14.43817], [1.892329, 3.108254, 13.514559], [0.630705, 5.161697, 13.969163], [3.148864, 6.804936, 12.388514], [1.881715, 8.924213, 11.970697], [3.156832, 3.597005, 11.472815], [1.898656, 5.593221, 10.601947], [3.139338, 7.715625, 10.195137], [1.873302, 2.349071, 9.693804], [3.197472, 4.344111, 8.907425], [1.90707, 6.363518, 8.112012], [3.038187, 1.022198, 8.027864], [1.933955, 3.114765, 7.214911], [4.424475, 4.995209, 6.173074], [3.098427, 7.322425, 6.115927], [3.135873, 2.703039, 5.094283], [3.16069, 9.379422, 15.145942], [4.424475, 3.922165, 15.813594], [3.159192, 6.077581, 16.305387], [4.424475, 8.152674, 16.910681], [3.159012, 2.659656, 17.543018], [4.424475, 4.804706, 18.105061], [3.160271, 6.903263, 18.696233], [4.424475, 8.989645, 19.307141], [5.686946, 1.135647, 0.27688], [6.951655, 3.248438, 0.875749], [5.688932, 5.326199, 1.504102], [6.957478, 7.459175, 2.013105], [5.686094, 1.997619, 2.633778], [6.94013, 4.065718, 3.321627], [5.701398, 6.209337, 3.845445], [6.986124, 0.737075, 4.325932], [4.424475, 7.341608, 14.45615], [4.424475, 3.123585, 13.521151], [3.158169, 5.145406, 14.02007], [5.700085, 6.804936, 12.388514], [4.424475, 8.90044, 12.039694], [5.692117, 3.597005, 11.472815], [4.424475, 5.580241, 10.676842], [5.709611, 7.715625, 10.195137], [4.424475, 2.285289, 9.735207], [5.651477, 4.344111, 8.907425], [4.424475, 6.594842, 8.375466], [5.810762, 1.022198, 8.027864], [4.424475, 2.702023, 7.256193], [7.033823, 4.982782, 5.660111], [5.750522, 7.322425, 6.115927], [5.713076, 2.703039, 5.094283]]}, "relaxed_by_dft_angstrom": {"symbols": ["Cu", "Cu", "Cu", "Cu", "Cu", "Cu", "Cu", "Cu", "Cu", "Cu", "Cu", "Cu", "Cu", "Cu", "Cu", "Cu", "Cu", "Cu", "Cu", "Cu", "Cu", "Cu", "Cu", "Cu", "Cu", "Cu", "Cu", "Cu", "Cu", "Cu", "Cu", "Cu", "Cu", "Cu", "Cu", "Cu", "Cu", "Cu", "Cu", "Cu", "Cu", "Cu", "Cu", "Cu", "Cu", "Cu", "Cu", "Cu", "Cu", "Cu", "Cu", "Cu", "Cu", "Cu", "Cu", "Cu", "Cu", "Cu", "Cu", "Cu", "Cu", "Ca", "Cu", "Cu", "Cu", "Cu", "Cu", "Cu", "Cu", "Cu", "Cu", "Cu", "Cu", "Cu", "Cu", "Cu", "Cu", "Cu", "Cu", "Cu", "Cu", "Cu", "Cu", "Cu", "Cu", "Cu", "Cu", "Cu", "Cu", "Cu", "Cu", "Cu", "Cu", "Cu", "Cu", "Cu"], "cell": [[7.587539, 0.0, 0.0], [0.0, 7.587539, 0.0], [0.0, 2.402721, 19.598203]], "positions": [[5.689204, 9.385348, 15.143426], [6.958267, 3.927063, 15.798623], [5.689511, 6.078268, 16.306907], [6.953039, 8.152375, 16.900889], [5.690452, 2.662102, 17.538572], [6.951562, 4.806341, 18.102261], [5.688082, 6.904042, 18.694575], [6.95276, 8.98777, 19.295637], [0.630705, 1.139496, 0.262237], [1.89639, 3.246296, 0.877855], [0.630705, 5.31712, 1.479991], [1.891611, 7.460073, 2.013877], [0.630705, 2.011188, 2.629077], [1.909517, 4.065867, 3.314947], [0.630705, 6.188135, 3.782843], [1.863085, 0.733381, 4.330282], [6.961268, 7.346074, 14.449197], [6.957336, 3.115809, 13.50946], [5.690384, 5.151746, 14.021579], [0.630705, 6.84814, 12.317728], [6.968269, 8.932004, 11.960688], [0.630705, 3.615841, 11.452803], [6.950239, 5.592736, 10.614439], [0.630705, 7.702154, 10.010757], [6.975012, 2.339799, 9.681531], [0.630705, 4.36437, 8.898205], [6.939666, 6.3636, 8.128004], [0.630705, 1.101736, 7.79726], [6.915603, 3.116343, 7.219742], [1.812173, 4.974799, 5.646568], [0.630705, 7.087042, 6.078744], [0.630705, 2.759903, 5.122489], [0.630705, 9.385789, 15.149695], [1.890682, 3.927063, 15.798623], [0.630705, 6.071262, 16.289226], [1.89591, 8.152375, 16.900889], [0.630705, 2.660405, 17.537035], [1.897387, 4.806341, 18.102261], [0.630705, 6.899602, 18.67972], [1.896189, 8.98777, 19.295637], [3.16213, 1.1341, 0.275783], [4.424475, 3.243612, 0.8736], [3.161228, 5.325115, 1.499086], [4.424475, 7.447881, 2.044415], [3.164121, 1.992541, 2.635123], [4.424475, 4.065299, 3.31206], [3.144773, 6.209809, 3.839313], [4.424475, 0.728365, 4.366556], [1.887681, 7.346074, 14.449197], [1.891613, 3.115809, 13.50946], [0.630705, 5.167604, 13.970654], [3.147936, 6.820097, 12.394481], [1.88068, 8.932004, 11.960688], [3.155377, 3.585983, 11.460016], [1.89871, 5.592736, 10.614439], [3.137466, 7.713173, 10.19188], [1.873937, 2.339799, 9.681531], [3.196715, 4.342807, 8.923679], [1.909284, 6.3636, 8.128004], [3.050703, 1.01891, 8.018088], [1.933347, 3.116343, 7.219742], [4.424475, 5.000753, 6.179695], [3.086634, 7.312004, 6.1173], [3.134273, 2.707448, 5.089794], [3.159745, 9.385348, 15.143426], [4.424475, 3.922728, 15.807818], [3.159438, 6.078268, 16.306907], [4.424475, 8.158295, 16.909856], [3.158497, 2.662102, 17.538572], [4.424475, 4.80506, 18.102831], [3.160867, 6.904042, 18.694575], [4.424475, 8.993292, 19.306743], [5.686819, 1.1341, 0.275783], [6.952559, 3.246296, 0.877855], [5.687721, 5.325115, 1.499086], [6.957339, 7.460073, 2.013877], [5.684829, 1.992541, 2.635123], [6.939433, 4.065867, 3.314947], [5.704176, 6.209809, 3.839313], [6.985864, 0.733381, 4.330282], [4.424475, 7.343427, 14.464843], [4.424475, 3.129595, 13.514922], [3.158565, 5.151746, 14.021579], [5.701013, 6.820097, 12.394481], [4.424475, 8.908028, 12.029007], [5.693572, 3.585983, 11.460016], [4.424475, 5.579841, 10.694794], [5.711483, 7.713173, 10.19188], [4.424475, 2.276158, 9.731871], [5.652234, 4.342807, 8.923679], [4.424475, 6.58184, 8.394016], [5.798246, 1.01891, 8.018088], [4.424475, 2.717483, 7.270141], [7.036777, 4.974799, 5.646568], [5.762315, 7.312004, 6.1173], [5.714676, 2.707448, 5.089794]]}}, {"cell": "Σ9(221) tilt boundary with one Ca", "site": "in place of one Cu, 0.4 Å from site 6, with like sites only 2.53 Å apart, 13 neighbours at 2.61–3.03 Å and the next at 3.61", "energy_from_the_grain_eV": -0.726, "k_mesh": [4, 4, 2], "energy_eV": -631782.1493117985, "stress_GPa": [[-0.9065, -0.0, -0.0], [-0.0, -1.8072, 0.5298], [-0.0, 0.5298, -2.5958]], "total_site_moment_bohr_magnetons": 0.0, "start_made_by": "relaxation in the learned potential PET-OMat", "start_angstrom": {"symbols": ["Cu", "Cu", "Cu", "Cu", "Cu", "Cu", "Cu", "Cu", "Cu", "Cu", "Cu", "Cu", "Cu", "Cu", "Cu", "Cu", "Cu", "Cu", "Cu", "Cu", "Cu", "Cu", "Cu", "Cu", "Cu", "Cu", "Cu", "Cu", "Cu", "Cu", "Cu", "Cu", "Cu", "Cu", "Cu", "Cu", "Cu", "Cu", "Cu", "Cu", "Cu", "Cu", "Cu", "Cu", "Cu", "Cu", "Cu", "Cu", "Cu", "Cu", "Cu", "Cu", "Cu", "Cu", "Cu", "Cu", "Cu", "Cu", "Cu", "Cu", "Cu", "Cu", "Cu", "Cu", "Cu", "Cu", "Cu", "Cu", "Cu", "Cu", "Cu", "Cu", "Cu", "Cu", "Cu", "Cu", "Cu", "Cu", "Cu", "Cu", "Cu", "Cu", "Cu", "Cu", "Cu", "Ca", "Cu", "Cu", "Cu", "Cu", "Cu", "Cu", "Cu", "Cu", "Cu", "Cu"], "cell": [[7.587539, 0.0, 0.0], [0.0, 7.587539, 0.0], [0.0, 2.402721, 19.598203]], "positions": [[5.689064, 9.301409, 15.249038], [6.960253, 3.874409, 15.852252], [5.689064, 6.035646, 16.381343], [6.956526, 8.080837, 16.98093], [5.689064, 2.612729, 17.597559], [6.956298, 4.753347, 18.150179], [5.689064, 6.84649, 18.764211], [6.955171, 8.945844, 19.352232], [0.632697, 1.090348, 0.322798], [1.895295, 3.186685, 0.927418], [0.631064, 5.280574, 1.525177], [1.895295, 7.422349, 2.082744], [0.631379, 1.94545, 2.706895], [1.895295, 4.020116, 3.331231], [0.63075, 6.1591, 3.829482], [1.895295, 0.717, 4.455059], [6.956791, 7.299753, 14.469518], [7.014833, 2.933585, 13.635373], [5.689064, 5.132495, 14.118404], [0.633767, 6.872382, 12.353025], [6.976723, 8.942685, 11.861511], [0.706272, 3.646544, 11.468723], [7.019421, 5.90071, 10.47273], [0.672735, 7.880297, 9.969724], [6.969281, 2.395072, 9.547946], [0.615592, 4.481729, 8.92231], [6.962502, 6.574294, 8.126165], [0.646245, 1.166336, 7.672776], [6.962127, 3.202483, 7.233581], [1.895295, 4.942768, 5.657059], [0.640283, 7.005096, 6.098201], [0.632731, 2.751419, 5.159882], [0.658981, 9.279329, 15.262857], [1.895295, 3.881439, 15.809288], [0.62712, 6.01042, 16.299202], [1.895295, 8.053082, 16.991479], [0.635425, 2.611837, 17.590372], [1.895295, 4.754765, 18.127415], [0.627639, 6.833559, 18.746698], [1.895295, 8.94074, 19.348468], [3.157892, 1.090348, 0.322798], [4.424612, 3.18706, 0.936301], [3.159525, 5.280574, 1.525177], [4.423576, 7.424131, 2.085613], [3.159211, 1.94545, 2.706895], [4.424273, 4.021178, 3.335692], [3.159839, 6.1591, 3.829482], [4.42104, 0.717536, 4.457773], [1.895295, 7.264626, 14.463047], [1.895295, 2.998667, 13.556381], [0.611668, 5.084804, 13.925761], [3.156822, 6.872382, 12.353025], [1.895295, 8.952421, 11.870346], [3.084317, 3.646544, 11.468723], [1.895295, 5.708327, 10.623466], [3.117854, 7.880297, 9.969724], [1.895295, 2.431571, 9.581705], [3.174997, 4.481729, 8.92231], [1.895295, 6.517016, 8.173518], [3.144344, 1.166336, 7.672776], [1.895295, 3.220231, 7.250913], [4.426393, 4.951143, 5.664192], [3.150307, 7.005096, 6.098201], [3.157858, 2.751419, 5.159882], [3.131608, 9.279329, 15.262857], [4.417875, 3.874409, 15.852252], [3.163469, 6.01042, 16.299202], [4.421603, 8.080837, 16.98093], [3.155164, 2.611837, 17.590372], [4.42183, 4.753347, 18.150179], [3.162951, 6.833559, 18.746698], [4.422957, 8.945844, 19.352232], [5.689064, 1.090657, 0.329532], [6.953516, 3.18706, 0.936301], [5.689064, 5.284003, 1.532066], [6.954553, 7.424131, 2.085613], [5.689064, 1.945236, 2.712755], [6.953855, 4.021178, 3.335692], [5.689064, 6.161561, 3.831422], [6.957089, 0.717536, 4.457773], [4.421337, 7.299753, 14.469518], [4.363295, 2.933585, 13.635373], [3.178922, 5.084804, 13.925761], [5.689064, 6.867571, 12.359636], [4.401405, 8.942685, 11.861511], [5.689064, 3.943795, 11.573271], [4.358707, 5.90071, 10.47273], [5.689064, 7.89116, 9.987332], [4.408848, 2.395072, 9.547946], [5.689064, 4.556221, 8.798849], [4.415626, 6.574294, 8.126165], [5.689064, 1.17377, 7.679235], [4.416001, 3.202483, 7.233581], [6.951735, 4.951143, 5.664192], [5.689064, 7.017092, 6.092328], [5.689064, 2.75086, 5.160562]]}, "relaxed_by_dft_angstrom": {"symbols": ["Cu", "Cu", "Cu", "Cu", "Cu", "Cu", "Cu", "Cu", "Cu", "Cu", "Cu", "Cu", "Cu", "Cu", "Cu", "Cu", "Cu", "Cu", "Cu", "Cu", "Cu", "Cu", "Cu", "Cu", "Cu", "Cu", "Cu", "Cu", "Cu", "Cu", "Cu", "Cu", "Cu", "Cu", "Cu", "Cu", "Cu", "Cu", "Cu", "Cu", "Cu", "Cu", "Cu", "Cu", "Cu", "Cu", "Cu", "Cu", "Cu", "Cu", "Cu", "Cu", "Cu", "Cu", "Cu", "Cu", "Cu", "Cu", "Cu", "Cu", "Cu", "Cu", "Cu", "Cu", "Cu", "Cu", "Cu", "Cu", "Cu", "Cu", "Cu", "Cu", "Cu", "Cu", "Cu", "Cu", "Cu", "Cu", "Cu", "Cu", "Cu", "Cu", "Cu", "Cu", "Cu", "Ca", "Cu", "Cu", "Cu", "Cu", "Cu", "Cu", "Cu", "Cu", "Cu", "Cu"], "cell": [[7.587539, 0.0, 0.0], [0.0, 7.587539, 0.0], [0.0, 2.402721, 19.598203]], "positions": [[5.689064, 9.303451, 15.246549], [6.961159, 3.873191, 15.851822], [5.689064, 6.036757, 16.387487], [6.957188, 8.085855, 16.979786], [5.689064, 2.613732, 17.593635], [6.955463, 4.754467, 18.152846], [5.689064, 6.849957, 18.764189], [6.955466, 8.948626, 19.352461], [0.632278, 1.088696, 0.322014], [1.895295, 3.185774, 0.929118], [0.631443, 5.279973, 1.520157], [1.895295, 7.422482, 2.085016], [0.631991, 1.941358, 2.709361], [1.895295, 4.020412, 3.327454], [0.630785, 6.158658, 3.829139], [1.895295, 0.71043, 4.46097], [6.957417, 7.294356, 14.48253], [7.017895, 2.933705, 13.636208], [5.689064, 5.137191, 14.130168], [0.632837, 6.87703, 12.355022], [6.980878, 8.948683, 11.856676], [0.709617, 3.63237, 11.450066], [7.019444, 5.908204, 10.474968], [0.672269, 7.882171, 9.972343], [6.970652, 2.395336, 9.541117], [0.613757, 4.481358, 8.928562], [6.958704, 6.582597, 8.13594], [0.645384, 1.162553, 7.673655], [6.962084, 3.203127, 7.231015], [1.895295, 4.934156, 5.645568], [0.640164, 6.991596, 6.103765], [0.632358, 2.752537, 5.152669], [0.661244, 9.282118, 15.261871], [1.895295, 3.883711, 15.804931], [0.627136, 6.009071, 16.303508], [1.895295, 8.055354, 16.990763], [0.636313, 2.612779, 17.586839], [1.895295, 4.756263, 18.130633], [0.626958, 6.834498, 18.743515], [1.895295, 8.942819, 19.348128], [3.158311, 1.088696, 0.322014], [4.425291, 3.18497, 0.937672], [3.159146, 5.279973, 1.520157], [4.423228, 7.423448, 2.088205], [3.158599, 1.941358, 2.709361], [4.424115, 4.021373, 3.328801], [3.159804, 6.158658, 3.829139], [4.420221, 0.711529, 4.460429], [1.895295, 7.255271, 14.472635], [1.895295, 3.011377, 13.549681], [0.606852, 5.088529, 13.930046], [3.157753, 6.87703, 12.355022], [1.895295, 8.955635, 11.868775], [3.080972, 3.63237, 11.450066], [1.895295, 5.708261, 10.628985], [3.11832, 7.882171, 9.972343], [1.895295, 2.424086, 9.569741], [3.176832, 4.481358, 8.928562], [1.895295, 6.517538, 8.185483], [3.145205, 1.162553, 7.673655], [1.895295, 3.219982, 7.250543], [4.427269, 4.943117, 5.650081], [3.150425, 6.991596, 6.103765], [3.158232, 2.752537, 5.152669], [3.129346, 9.282118, 15.261871], [4.41697, 3.873191, 15.851822], [3.163453, 6.009071, 16.303508], [4.42094, 8.085855, 16.979786], [3.154276, 2.612779, 17.586839], [4.422665, 4.754467, 18.152846], [3.163631, 6.834498, 18.743515], [4.422663, 8.948626, 19.352461], [5.689064, 1.087796, 0.329179], [6.952838, 3.18497, 0.937672], [5.689064, 5.284587, 1.529503], [6.9549, 7.423448, 2.088205], [5.689064, 1.94016, 2.715347], [6.954013, 4.021373, 3.328801], [5.689064, 6.162231, 3.831428], [6.957908, 0.711529, 4.460429], [4.420711, 7.294356, 14.48253], [4.360233, 2.933705, 13.636208], [3.183737, 5.088529, 13.930046], [5.689064, 6.885429, 12.367218], [4.39725, 8.948683, 11.856676], [5.689064, 3.958453, 11.582828], [4.358684, 5.908204, 10.474968], [5.689064, 7.898495, 9.989629], [4.407477, 2.395336, 9.541117], [5.689064, 4.556951, 8.798183], [4.419425, 6.582597, 8.13594], [5.689064, 1.174383, 7.681113], [4.416045, 3.203127, 7.231015], [6.950859, 4.943117, 5.650081], [5.689064, 7.007524, 6.095953], [5.689064, 2.752679, 5.151805]]}}, {"cell": "clean Σ5(100) twist boundary", "dft_version": "0.2.0", "k_mesh": [4, 4, 2], "energy_eV": -663116.5369925527, "stress_GPa": [[1.9178, -0.0, -0.0], [-0.0, 1.9178, -0.0], [-0.0, -0.0, 0.3681]], "total_site_moment_bohr_magnetons": 0.0, "start_made_by": "relaxation in the learned potential PET-OMat", "start_angstrom": {"symbols": ["Cu", "Cu", "Cu", "Cu", "Cu", "Cu", "Cu", "Cu", "Cu", "Cu", "Cu", "Cu", "Cu", "Cu", "Cu", "Cu", "Cu", "Cu", "Cu", "Cu", "Cu", "Cu", "Cu", "Cu", "Cu", "Cu", "Cu", "Cu", "Cu", "Cu", "Cu", "Cu", "Cu", "Cu", "Cu", "Cu", "Cu", "Cu", "Cu", "Cu", "Cu", "Cu", "Cu", "Cu", "Cu", "Cu", "Cu", "Cu", "Cu", "Cu", "Cu", "Cu", "Cu", "Cu", "Cu", "Cu", "Cu", "Cu", "Cu", "Cu", "Cu", "Cu", "Cu", "Cu", "Cu", "Cu", "Cu", "Cu", "Cu", "Cu", "Cu", "Cu", "Cu", "Cu", "Cu", "Cu", "Cu", "Cu", "Cu", "Cu", "Cu", "Cu", "Cu", "Cu", "Cu", "Cu", "Cu", "Cu", "Cu", "Cu", "Cu", "Cu", "Cu", "Cu", "Cu", "Cu", "Cu", "Cu", "Cu", "Cu"], "cell": [[7.587539, -2.52918, 0.0], [2.52918, 7.587539, 0.0], [0.0, 0.0, 18.470154]], "positions": [[7.261656, 2.404228, 14.941692], [2.287667, 2.34322, 14.941692], [2.275986, 4.945088, 14.718425], [9.851844, 5.017777, 14.941692], [7.407034, -0.10159, 14.941692], [8.618643, 3.662441, 16.676034], [3.520868, 3.698556, 16.676034], [6.051698, 1.131611, 16.676034], [1.011396, 1.151319, 16.74681], [8.616992, 1.171027, 16.676034], [9.851674, 4.936952, 0.010568], [7.326209, -0.10142, 0.010568], [7.342481, 2.404058, 0.010568], [2.287837, 2.424045, 0.010568], [2.275986, 4.945088, 0.010568], [1.011396, 1.151319, 1.74448], [8.616992, 1.171027, 1.815255], [8.618643, 3.662441, 1.815255], [3.520868, 3.698556, 1.815255], [6.051698, 1.131611, 1.815255], [2.287667, 2.34322, 3.549598], [2.275986, 4.945088, 3.772865], [4.793484, 2.488598, 3.549598], [7.407034, -0.10159, 3.549598], [7.261656, 2.404228, 3.549598], [8.144241, 2.110033, 12.784675], [2.581862, 3.225805, 12.784675], [9.557648, 4.135192, 12.784675], [6.524449, 0.192605, 12.784675], [1.011396, 1.151319, 13.007942], [2.275986, 4.945088, 10.979556], [4.32593, 3.430202, 11.050332], [6.320052, 1.936674, 11.050332], [8.348638, 0.365964, 11.050332], [7.81358, 3.930795, 11.050332], [6.58921, 0.144246, 9.245645], [1.011396, 1.151319, 9.245645], [8.07948, 2.158392, 9.245645], [2.533503, 3.161043, 9.245645], [9.606008, 4.199954, 9.245645], [8.348638, 0.365964, 7.440958], [2.755221, 1.401616, 7.440958], [2.275986, 4.945088, 7.511734], [4.32593, 3.430202, 7.440958], [6.320052, 1.936674, 7.440958], [2.581862, 3.225805, 5.706615], [9.557648, 4.135192, 5.706615], [6.524449, 0.192605, 5.706615], [1.011396, 1.151319, 5.483348], [8.144241, 2.110033, 5.706615], [2.203297, -0.124952, 14.941692], [7.346026, 4.872399, 14.941692], [4.805165, -0.113271, 14.718425], [4.793484, 2.488598, 14.941692], [4.877854, 4.956769, 14.941692], [3.560284, 1.133261, 16.676034], [6.050047, -1.359803, 16.676034], [3.522518, 6.18997, 16.676034], [6.069755, 3.680498, 16.74681], [6.087813, 6.229386, 16.676034], [4.793315, 2.407773, 0.010568], [4.797029, 4.956939, 0.010568], [2.284122, -0.125121, 0.010568], [7.346196, 4.953224, 0.010568], [4.805165, -0.113271, 0.010568], [6.069755, 3.680498, 1.74448], [6.087813, 6.229386, 1.815255], [3.560284, 1.133261, 1.815255], [6.050047, -1.359803, 1.815255], [3.522518, 6.18997, 1.815255], [7.346026, 4.872399, 3.549598], [4.805165, -0.113271, 3.772865], [9.851844, 5.017777, 3.549598], [4.877854, 4.956769, 3.549598], [2.203297, -0.124952, 3.549598], [3.085882, -0.419147, 12.784675], [7.640221, 5.754985, 12.784675], [4.499289, 1.606012, 12.784675], [3.995269, 5.250964, 12.784675], [6.069755, 3.680498, 13.007942], [4.805165, -0.113271, 10.979556], [6.85511, -1.628157, 11.050332], [3.790872, 6.995033, 11.050332], [5.819459, 5.424323, 11.050332], [2.755221, 1.401616, 11.050332], [4.060031, 5.202605, 9.245645], [6.069755, 3.680498, 9.245645], [3.021121, -0.370788, 9.245645], [7.591862, 5.690223, 9.245645], [4.547649, 1.670774, 9.245645], [5.819459, 5.424323, 7.440958], [7.81358, 3.930795, 7.440958], [4.805165, -0.113271, 7.511734], [6.85511, -1.628157, 7.440958], [3.790872, 6.995033, 7.440958], [7.640221, 5.754985, 5.706615], [4.499289, 1.606012, 5.706615], [3.995269, 5.250964, 5.706615], [6.069755, 3.680498, 5.483348], [3.085882, -0.419147, 5.706615]]}, "relaxed_by_dft_angstrom": {"symbols": ["Cu", "Cu", "Cu", "Cu", "Cu", "Cu", "Cu", "Cu", "Cu", "Cu", "Cu", "Cu", "Cu", "Cu", "Cu", "Cu", "Cu", "Cu", "Cu", "Cu", "Cu", "Cu", "Cu", "Cu", "Cu", "Cu", "Cu", "Cu", "Cu", "Cu", "Cu", "Cu", "Cu", "Cu", "Cu", "Cu", "Cu", "Cu", "Cu", "Cu", "Cu", "Cu", "Cu", "Cu", "Cu", "Cu", "Cu", "Cu", "Cu", "Cu", "Cu", "Cu", "Cu", "Cu", "Cu", "Cu", "Cu", "Cu", "Cu", "Cu", "Cu", "Cu", "Cu", "Cu", "Cu", "Cu", "Cu", "Cu", "Cu", "Cu", "Cu", "Cu", "Cu", "Cu", "Cu", "Cu", "Cu", "Cu", "Cu", "Cu", "Cu", "Cu", "Cu", "Cu", "Cu", "Cu", "Cu", "Cu", "Cu", "Cu", "Cu", "Cu", "Cu", "Cu", "Cu", "Cu", "Cu", "Cu", "Cu", "Cu"], "cell": [[7.587539, -2.52918, 0.0], [2.52918, 7.587539, 0.0], [0.0, 0.0, 18.470154]], "positions": [[7.261656, 2.404228, 14.941692], [2.287667, 2.34322, 14.941692], [2.275986, 4.945088, 14.718425], [9.851844, 5.017777, 14.941692], [7.407034, -0.10159, 14.941692], [8.618643, 3.662441, 16.676035], [3.520868, 3.698556, 16.676035], [6.051698, 1.131611, 16.676035], [1.011396, 1.151319, 16.74681], [8.616992, 1.171027, 16.676035], [9.851674, 4.936952, 0.010568], [7.326209, -0.10142, 0.010568], [7.342481, 2.404058, 0.010568], [2.287836, 2.424045, 0.010568], [2.275986, 4.945088, 0.010568], [1.011396, 1.151319, 1.744479], [8.616992, 1.171027, 1.815255], [8.618643, 3.662441, 1.815255], [3.520868, 3.698556, 1.815255], [6.051698, 1.131611, 1.815255], [2.287667, 2.34322, 3.549598], [2.275986, 4.945088, 3.772865], [4.793484, 2.488598, 3.549598], [7.407034, -0.10159, 3.549598], [7.261656, 2.404228, 3.549598], [8.144241, 2.110032, 12.784675], [2.581862, 3.225805, 12.784675], [9.557649, 4.135192, 12.784675], [6.524449, 0.192605, 12.784675], [1.011396, 1.151319, 13.007942], [2.275986, 4.945088, 10.979556], [4.32593, 3.430202, 11.050332], [6.320052, 1.936674, 11.050332], [8.348638, 0.365964, 11.050332], [7.81358, 3.930795, 11.050332], [6.58921, 0.144246, 9.245645], [1.011396, 1.151319, 9.245645], [8.07948, 2.158392, 9.245645], [2.533503, 3.161043, 9.245645], [9.606008, 4.199954, 9.245645], [8.348638, 0.365964, 7.440958], [2.755221, 1.401616, 7.440958], [2.275986, 4.945088, 7.511733], [4.32593, 3.430202, 7.440958], [6.320052, 1.936674, 7.440958], [2.581862, 3.225805, 5.706615], [9.557649, 4.135192, 5.706615], [6.524449, 0.192605, 5.706615], [1.011396, 1.151319, 5.483348], [8.144241, 2.110032, 5.706615], [2.203297, -0.124952, 14.941692], [7.346026, 4.872399, 14.941692], [4.805165, -0.113271, 14.718425], [4.793484, 2.488598, 14.941692], [4.877854, 4.956769, 14.941692], [3.560283, 1.133261, 16.676035], [6.050047, -1.359803, 16.676035], [3.522518, 6.18997, 16.676035], [6.069755, 3.680498, 16.74681], [6.087813, 6.229386, 16.676035], [4.793315, 2.407773, 0.010568], [4.797029, 4.956939, 0.010568], [2.284122, -0.125122, 0.010568], [7.346196, 4.953224, 0.010568], [4.805165, -0.113271, 0.010568], [6.069755, 3.680498, 1.744479], [6.087813, 6.229386, 1.815255], [3.560283, 1.133261, 1.815255], [6.050047, -1.359803, 1.815255], [3.522518, 6.18997, 1.815255], [7.346026, 4.872399, 3.549598], [4.805165, -0.113271, 3.772865], [9.851844, 5.017777, 3.549598], [4.877854, 4.956769, 3.549598], [2.203297, -0.124952, 3.549598], [3.085882, -0.419147, 12.784675], [7.640221, 5.754985, 12.784675], [4.499289, 1.606012, 12.784675], [3.995269, 5.250964, 12.784675], [6.069755, 3.680498, 13.007942], [4.805165, -0.113271, 10.979556], [6.85511, -1.628158, 11.050332], [3.790872, 6.995033, 11.050332], [5.819459, 5.424323, 11.050332], [2.755221, 1.401616, 11.050332], [4.060031, 5.202605, 9.245645], [6.069755, 3.680498, 9.245645], [3.02112, -0.370788, 9.245645], [7.591862, 5.690223, 9.245645], [4.547648, 1.670774, 9.245645], [5.819459, 5.424323, 7.440958], [7.81358, 3.930795, 7.440958], [4.805165, -0.113271, 7.511733], [6.85511, -1.628158, 7.440958], [3.790872, 6.995033, 7.440958], [7.640221, 5.754985, 5.706615], [4.499289, 1.606012, 5.706615], [3.995269, 5.250964, 5.706615], [6.069755, 3.680498, 5.483348], [3.085882, -0.419147, 5.706615]]}}, {"cell": "Σ5(100) twist boundary with one Ca", "site": "in place of one Cu, 0.6 Å from site 3, with like sites only 2.49 Å apart, 13 neighbours at 2.64–3.14 Å and the next at 3.41", "energy_from_the_grain_eV": -1.273, "k_mesh": [4, 4, 2], "energy_eV": -658306.8977791343, "stress_GPa": [[-0.7725, 0.1718, 0.2908], [0.1718, -0.6284, -0.1583], [0.2908, -0.1583, -1.2216]], "total_site_moment_bohr_magnetons": 0.0, "start_made_by": "relaxation in the learned potential PET-OMat", "start_angstrom": {"symbols": ["Cu", "Cu", "Cu", "Cu", "Cu", "Cu", "Cu", "Cu", "Cu", "Cu", "Cu", "Cu", "Cu", "Cu", "Cu", "Cu", "Cu", "Cu", "Cu", "Cu", "Cu", "Cu", "Cu", "Cu", "Cu", "Cu", "Cu", "Cu", "Cu", "Cu", "Cu", "Cu", "Cu", "Cu", "Cu", "Cu", "Cu", "Cu", "Cu", "Cu", "Cu", "Cu", "Cu", "Cu", "Cu", "Cu", "Cu", "Cu", "Cu", "Cu", "Cu", "Cu", "Cu", "Cu", "Cu", "Ca", "Cu", "Cu", "Cu", "Cu", "Cu", "Cu", "Cu", "Cu", "Cu", "Cu", "Cu", "Cu", "Cu", "Cu", "Cu", "Cu", "Cu", "Cu", "Cu", "Cu", "Cu", "Cu", "Cu", "Cu", "Cu", "Cu", "Cu", "Cu", "Cu", "Cu", "Cu", "Cu", "Cu", "Cu", "Cu", "Cu", "Cu", "Cu", "Cu", "Cu", "Cu", "Cu", "Cu", "Cu"], "cell": [[7.587539, -2.52918, 0.0], [2.52918, 7.587539, 0.0], [0.0, 0.0, 18.470154]], "positions": [[6.169072, 1.956849, 14.58289], [1.930831, 2.853487, 14.807361], [2.398408, 5.203621, 14.842252], [9.580232, 5.230905, 14.943266], [7.293668, -0.020352, 15.082902], [8.531663, 3.81457, 16.80152], [3.468755, 3.93567, 16.752925], [6.133257, 1.182478, 16.870552], [0.830287, 1.277451, 16.789843], [8.576387, 1.345397, 16.758077], [9.743036, 5.062829, 0.121045], [7.274649, -0.010712, 0.139451], [7.262635, 2.53926, 0.084957], [2.223602, 2.520818, 0.035893], [2.195176, 5.065386, 0.110415], [0.948969, 1.234697, 1.812383], [8.544168, 1.283813, 1.871144], [8.533007, 3.766761, 1.899558], [3.45012, 3.777896, 1.860495], [5.96254, 1.242216, 1.86897], [2.187821, 2.440938, 3.57107], [2.24781, 5.000251, 3.809385], [4.683966, 2.587473, 3.647432], [7.340384, -0.000238, 3.570667], [7.192353, 2.492089, 3.612207], [8.221677, 1.968352, 12.942951], [2.69725, 3.151236, 12.662133], [9.717727, 4.088918, 12.816256], [6.610253, 0.065023, 12.783964], [1.103476, 1.174724, 13.035736], [2.361125, 4.896933, 10.999111], [4.407579, 3.359062, 10.97461], [6.417167, 1.816869, 11.036439], [8.428588, 0.309051, 11.058244], [7.941932, 3.815918, 11.04367], [6.672633, 0.06573, 9.253873], [1.098873, 1.088031, 9.259849], [8.17173, 2.081869, 9.250197], [2.609717, 3.092463, 9.257333], [9.69697, 4.132262, 9.254164], [8.435852, 0.305609, 7.458017], [2.836833, 1.333602, 7.449141], [2.345258, 4.87484, 7.528735], [4.410302, 3.36184, 7.488939], [6.410916, 1.874431, 7.463473], [2.690199, 3.161492, 5.729624], [9.664635, 4.077096, 5.749827], [6.591036, 0.117057, 5.764629], [1.061224, 1.142656, 5.526143], [8.209716, 2.033476, 5.70004], [1.691445, -0.625797, 14.655358], [7.76637, 3.743256, 14.550315], [5.012597, -0.483748, 14.588609], [4.300826, 3.504519, 14.523115], [5.937116, 5.288587, 14.53353], [3.521879, 1.183149, 16.074106], [5.850937, -1.274695, 16.784367], [3.415317, 6.396643, 16.820527], [5.991265, 3.632233, 16.525853], [5.896352, 6.124544, 16.756029], [4.732823, 2.519886, 0.014741], [4.709618, 5.030999, 0.099755], [2.199769, -0.010265, 0.059932], [7.216385, 5.021794, 0.079322], [4.696753, -0.019922, 0.072141], [5.976029, 3.759424, 1.828199], [5.996203, 6.332878, 1.859181], [3.490133, 1.243541, 1.85013], [5.963242, -1.265991, 1.882366], [3.434067, 6.29098, 1.899136], [7.232732, 4.975744, 3.579163], [4.778382, -0.043762, 3.801643], [9.754042, 5.123371, 3.644406], [4.801807, 5.058308, 3.585849], [2.157566, -0.026663, 3.601842], [3.187106, -0.437418, 12.81088], [7.717553, 5.549527, 12.77225], [4.567059, 1.559714, 12.840583], [4.130249, 5.195587, 12.781066], [6.116521, 3.576723, 12.735871], [4.893108, -0.193434, 11.011835], [6.94156, -1.705648, 11.056263], [3.883586, 6.942604, 11.062253], [5.910167, 5.383409, 11.015486], [2.855091, 1.317326, 11.043591], [4.139452, 5.150314, 9.247018], [6.17499, 3.607139, 9.260137], [3.109133, -0.432564, 9.255356], [7.684543, 5.618724, 9.261059], [4.635914, 1.583725, 9.247935], [5.909913, 5.365087, 7.468156], [7.899383, 3.862437, 7.449835], [4.876617, -0.189599, 7.527401], [6.94011, -1.695507, 7.474394], [3.88108, 6.941052, 7.461178], [7.747472, 5.690772, 5.730004], [4.603454, 1.546801, 5.756536], [4.062044, 5.171897, 5.779745], [6.114742, 3.671539, 5.537533], [3.151797, -0.501743, 5.697973]]}, "relaxed_by_dft_angstrom": {"symbols": ["Cu", "Cu", "Cu", "Cu", "Cu", "Cu", "Cu", "Cu", "Cu", "Cu", "Cu", "Cu", "Cu", "Cu", "Cu", "Cu", "Cu", "Cu", "Cu", "Cu", "Cu", "Cu", "Cu", "Cu", "Cu", "Cu", "Cu", "Cu", "Cu", "Cu", "Cu", "Cu", "Cu", "Cu", "Cu", "Cu", "Cu", "Cu", "Cu", "Cu", "Cu", "Cu", "Cu", "Cu", "Cu", "Cu", "Cu", "Cu", "Cu", "Cu", "Cu", "Cu", "Cu", "Cu", "Cu", "Ca", "Cu", "Cu", "Cu", "Cu", "Cu", "Cu", "Cu", "Cu", "Cu", "Cu", "Cu", "Cu", "Cu", "Cu", "Cu", "Cu", "Cu", "Cu", "Cu", "Cu", "Cu", "Cu", "Cu", "Cu", "Cu", "Cu", "Cu", "Cu", "Cu", "Cu", "Cu", "Cu", "Cu", "Cu", "Cu", "Cu", "Cu", "Cu", "Cu", "Cu", "Cu", "Cu", "Cu", "Cu"], "cell": [[7.587539, -2.52918, 0.0], [2.52918, 7.587539, 0.0], [0.0, 0.0, 18.470154]], "positions": [[6.175521, 1.951727, 14.573733], [1.926108, 2.875063, 14.811973], [2.386375, 5.204943, 14.847736], [9.573435, 5.232159, 14.957942], [7.303121, -0.022831, 15.092079], [8.532017, 3.804833, 16.800707], [3.467804, 3.936653, 16.751983], [6.13564, 1.177073, 16.866248], [0.81841, 1.278907, 16.812628], [8.580207, 1.333192, 16.779626], [9.740113, 5.056171, 0.123111], [7.267091, -0.008404, 0.144603], [7.261566, 2.537483, 0.0871], [2.227306, 2.520599, 0.041834], [2.197783, 5.067441, 0.113219], [0.948877, 1.234067, 1.80792], [8.545682, 1.280382, 1.86787], [8.531678, 3.763853, 1.902888], [3.453806, 3.777497, 1.862488], [5.960766, 1.244193, 1.872143], [2.187047, 2.44261, 3.570625], [2.246078, 5.000432, 3.808715], [4.684763, 2.585183, 3.652047], [7.340175, -0.001956, 3.568954], [7.196311, 2.491344, 3.610161], [8.218826, 1.99103, 12.920426], [2.696901, 3.156613, 12.668541], [9.718898, 4.095027, 12.822837], [6.618385, 0.071909, 12.78529], [1.109779, 1.17794, 13.031733], [2.363386, 4.900052, 10.995308], [4.40614, 3.36226, 10.973609], [6.415657, 1.81859, 11.032983], [8.430828, 0.313112, 11.053898], [7.945193, 3.816077, 11.040008], [6.672425, 0.066468, 9.251515], [1.099646, 1.090425, 9.256603], [8.171766, 2.081112, 9.247885], [2.610144, 3.093143, 9.256632], [9.697841, 4.134978, 9.252472], [8.435615, 0.306657, 7.455115], [2.836795, 1.333761, 7.448821], [2.344031, 4.875479, 7.528597], [4.408546, 3.363505, 7.4919], [6.408465, 1.872818, 7.467195], [2.688976, 3.160331, 5.728972], [9.663655, 4.079481, 5.748093], [6.591198, 0.118378, 5.762027], [1.061001, 1.140032, 5.523362], [8.20669, 2.03683, 5.702141], [1.65771, -0.654882, 14.625961], [7.759846, 3.751063, 14.547937], [5.037054, -0.494129, 14.578235], [4.309528, 3.511738, 14.520055], [5.940318, 5.303119, 14.532663], [3.509269, 1.163663, 16.04232], [5.845657, -1.277062, 16.792917], [3.419481, 6.402354, 16.817781], [5.987558, 3.624024, 16.525276], [5.89796, 6.10766, 16.768413], [4.734821, 2.51516, 0.010714], [4.70788, 5.027246, 0.102242], [2.199144, -0.01834, 0.066356], [7.219864, 5.014881, 0.085363], [4.69557, -0.022154, 0.076074], [5.973194, 3.757613, 1.83223], [5.998654, 6.327209, 1.860778], [3.489643, 1.244382, 1.852689], [5.963553, -1.267219, 1.882533], [3.437723, 6.290717, 1.901979], [7.235405, 4.975686, 3.580506], [4.774691, -0.041345, 3.800969], [9.759316, 5.120208, 3.639694], [4.803476, 5.058308, 3.590746], [2.164647, -0.023576, 3.598347], [3.191723, -0.433627, 12.817312], [7.716486, 5.547971, 12.762707], [4.573292, 1.565144, 12.831191], [4.131144, 5.195018, 12.772194], [6.115784, 3.58346, 12.731744], [4.894674, -0.193461, 11.012796], [6.946421, -1.701386, 11.056358], [3.883949, 6.947409, 11.062369], [5.908993, 5.388337, 11.013535], [2.854333, 1.320018, 11.046265], [4.139253, 5.154846, 9.246976], [6.175082, 3.608364, 9.261498], [3.108461, -0.430107, 9.254967], [7.687411, 5.618431, 9.264083], [4.632461, 1.583563, 9.250854], [5.91146, 5.365949, 7.47065], [7.90061, 3.863383, 7.450317], [4.876177, -0.190899, 7.528715], [6.939472, -1.693495, 7.472959], [3.879182, 6.940284, 7.460889], [7.745787, 5.691706, 5.729598], [4.603057, 1.54659, 5.761032], [4.062201, 5.170706, 5.781841], [6.116115, 3.667658, 5.539808], [3.147804, -0.501237, 5.699984]]}}, {"cell": "Σ5(100) twist boundary with one Ca", "site": "in place of one Cu, 0.0 Å from site 2, 12 neighbours at 2.75–2.83 Å and the next at 3.39", "energy_from_the_grain_eV": -1.261, "k_mesh": [4, 4, 2], "energy_eV": -658306.8586541307, "stress_GPa": [[0.1085, 0.0, 0.0], [0.0, 0.1085, -0.0], [0.0, -0.0, -1.6031]], "total_site_moment_bohr_magnetons": 0.0, "start_made_by": "relaxation in the learned potential PET-OMat", "start_angstrom": {"symbols": ["Cu", "Cu", "Cu", "Cu", "Cu", "Cu", "Cu", "Cu", "Cu", "Cu", "Cu", "Cu", "Cu", "Cu", "Cu", "Cu", "Cu", "Cu", "Cu", "Cu", "Cu", "Ca", "Cu", "Cu", "Cu", "Cu", "Cu", "Cu", "Cu", "Cu", "Cu", "Cu", "Cu", "Cu", "Cu", "Cu", "Cu", "Cu", "Cu", "Cu", "Cu", "Cu", "Cu", "Cu", "Cu", "Cu", "Cu", "Cu", "Cu", "Cu", "Cu", "Cu", "Cu", "Cu", "Cu", "Cu", "Cu", "Cu", "Cu", "Cu", "Cu", "Cu", "Cu", "Cu", "Cu", "Cu", "Cu", "Cu", "Cu", "Cu", "Cu", "Cu", "Cu", "Cu", "Cu", "Cu", "Cu", "Cu", "Cu", "Cu", "Cu", "Cu", "Cu", "Cu", "Cu", "Cu", "Cu", "Cu", "Cu", "Cu", "Cu", "Cu", "Cu", "Cu", "Cu", "Cu", "Cu", "Cu", "Cu", "Cu"], "cell": [[7.587539, -2.52918, 0.0], [2.52918, 7.587539, 0.0], [0.0, 0.0, 18.470154]], "positions": [[7.262716, 2.406616, 14.93012], [2.289464, 2.347032, 14.93012], [2.276703, 4.948557, 14.715218], [9.851481, 5.020902, 14.93012], [7.415225, -0.098523, 14.923374], [8.621808, 3.666488, 16.656644], [3.519137, 3.701446, 16.656644], [6.050812, 1.127854, 16.635516], [1.012113, 1.154788, 16.713963], [8.617131, 1.176943, 16.656644], [9.856864, 4.96042, -0.038245], [7.302284, -0.108301, -0.045802], [7.323198, 2.411999, -0.038245], [2.284081, 2.407514, -0.038245], [2.276703, 4.948557, -0.006599], [1.012113, 1.154788, 1.712655], [8.562885, 1.140355, 1.698182], [8.58522, 3.720733, 1.698182], [3.555725, 3.647201, 1.698182], [6.020419, 1.152477, 1.796529], [2.246638, 2.135813, 3.598784], [2.276703, 4.948557, 3.783775], [4.638644, 2.519309, 3.565374], [7.434994, 0.057436, 3.565374], [7.051498, 2.449442, 3.598784], [8.149183, 2.11223, 12.78889], [2.58385, 3.233498, 12.78889], [9.557095, 4.134436, 12.78889], [6.523784, 0.202855, 12.785356], [1.012113, 1.154788, 13.008167], [2.276703, 4.948557, 10.992293], [4.322669, 3.436874, 11.066154], [6.3219, 1.948179, 11.071621], [8.352559, 0.373411, 11.066154], [7.818276, 3.93106, 11.066154], [6.588903, 0.155712, 9.294965], [1.012113, 1.154788, 9.281307], [8.088451, 2.161622, 9.264317], [2.534458, 3.172766, 9.264317], [9.606487, 4.195168, 9.264317], [8.345714, 0.358327, 7.489421], [2.778267, 1.376139, 7.516542], [2.276703, 4.948557, 7.489656], [4.337753, 3.430029, 7.489421], [6.291823, 1.917813, 7.516542], [2.580074, 3.121818, 5.805168], [9.560871, 4.246116, 5.805168], [6.521141, 0.157831, 5.735321], [1.012113, 1.154788, 5.558314], [8.037503, 2.116006, 5.805168], [2.19654, -0.121082, 14.923374], [7.346342, 4.868394, 14.923374], [4.805882, -0.109802, 14.700064], [4.794603, 2.49954, 14.923374], [4.878228, 4.961318, 14.93012], [3.568226, 1.135127, 16.635516], [6.043539, -1.354732, 16.635516], [3.523814, 6.190991, 16.656644], [6.070472, 3.683967, 16.713963], [6.090133, 6.24008, 16.635516], [4.80438, 2.3866, -0.045802], [4.817746, 4.955935, -0.038245], [2.30948, -0.111304, -0.045802], [7.336564, 4.981334, -0.045802], [4.805882, -0.109802, -0.01751], [6.070472, 3.683967, 1.712655], [6.120526, 6.215457, 1.796529], [3.543603, 1.104734, 1.796529], [6.068162, -1.324339, 1.796529], [3.578059, 6.227579, 1.698182], [7.502301, 4.848625, 3.565374], [4.805882, -0.109802, 3.774993], [9.894307, 5.232121, 3.598784], [5.089447, 4.918492, 3.598784], [2.176771, -0.277041, 3.565374], [3.087981, -0.42246, 12.785356], [7.64772, 5.759835, 12.785356], [4.493225, 1.608099, 12.785356], [3.991762, 5.255704, 12.78889], [6.070472, 3.683967, 13.008167], [4.805882, -0.109802, 11.002414], [6.863863, -1.62582, 11.071621], [3.788386, 6.994523, 11.066154], [5.819045, 5.419756, 11.071621], [2.747901, 1.406215, 11.071621], [4.052494, 5.206312, 9.264317], [6.070472, 3.683967, 9.281307], [3.022861, -0.375317, 9.294965], [7.600577, 5.694716, 9.294965], [4.540367, 1.673219, 9.294965], [5.849121, 5.450121, 7.516542], [7.803192, 3.937905, 7.489421], [4.805882, -0.109802, 7.551906], [6.833498, -1.595744, 7.516542], [3.795231, 7.009607, 7.489421], [7.602695, 5.762478, 5.735321], [4.538249, 1.605456, 5.735321], [4.103442, 5.251928, 5.805168], [6.070472, 3.683967, 5.558314], [3.090624, -0.377435, 5.735321]]}, "relaxed_by_dft_angstrom": {"symbols": ["Cu", "Cu", "Cu", "Cu", "Cu", "Cu", "Cu", "Cu", "Cu", "Cu", "Cu", "Cu", "Cu", "Cu", "Cu", "Cu", "Cu", "Cu", "Cu", "Cu", "Cu", "Ca", "Cu", "Cu", "Cu", "Cu", "Cu", "Cu", "Cu", "Cu", "Cu", "Cu", "Cu", "Cu", "Cu", "Cu", "Cu", "Cu", "Cu", "Cu", "Cu", "Cu", "Cu", "Cu", "Cu", "Cu", "Cu", "Cu", "Cu", "Cu", "Cu", "Cu", "Cu", "Cu", "Cu", "Cu", "Cu", "Cu", "Cu", "Cu", "Cu", "Cu", "Cu", "Cu", "Cu", "Cu", "Cu", "Cu", "Cu", "Cu", "Cu", "Cu", "Cu", "Cu", "Cu", "Cu", "Cu", "Cu", "Cu", "Cu", "Cu", "Cu", "Cu", "Cu", "Cu", "Cu", "Cu", "Cu", "Cu", "Cu", "Cu", "Cu", "Cu", "Cu", "Cu", "Cu", "Cu", "Cu", "Cu", "Cu"], "cell": [[7.587539, -2.52918, 0.0], [2.52918, 7.587539, 0.0], [0.0, 0.0, 18.470154]], "positions": [[7.264378, 2.407712, 14.931435], [2.288368, 2.348693, 14.931435], [2.276703, 4.948557, 14.717926], [9.852577, 5.019241, 14.931435], [7.414468, -0.097094, 14.921999], [8.620601, 3.66589, 16.657346], [3.520344, 3.702044, 16.657346], [6.050228, 1.128897, 16.631535], [1.012113, 1.154788, 16.715423], [8.617729, 1.175736, 16.657346], [9.854399, 4.961396, -0.041347], [7.299709, -0.106332, -0.050489], [7.322223, 2.409534, -0.041347], [2.286546, 2.406538, -0.041347], [2.276703, 4.948557, -0.006948], [1.012113, 1.154788, 1.703049], [8.559337, 1.138322, 1.691154], [8.583186, 3.724282, 1.691154], [3.557758, 3.643652, 1.691154], [6.016619, 1.154875, 1.795721], [2.23563, 2.122213, 3.598175], [2.276703, 4.948557, 3.781675], [4.624269, 2.517377, 3.568554], [7.433062, 0.071811, 3.568554], [7.037898, 2.46045, 3.598175], [8.147536, 2.110851, 12.789697], [2.585229, 3.231852, 12.789697], [9.555716, 4.136082, 12.789697], [6.526234, 0.196223, 12.782823], [1.012113, 1.154788, 13.007312], [2.276703, 4.948557, 10.99245], [4.321405, 3.43954, 11.065389], [6.321658, 1.947355, 11.072126], [8.355224, 0.374675, 11.065389], [7.819539, 3.928395, 11.065389], [6.591104, 0.158262, 9.298458], [1.012113, 1.154788, 9.282142], [8.089233, 2.160711, 9.264108], [2.535369, 3.173548, 9.264108], [9.605575, 4.194386, 9.264108], [8.346768, 0.359587, 7.491979], [2.780355, 1.373548, 7.522682], [2.276703, 4.948557, 7.483454], [4.336492, 3.431083, 7.491979], [6.289233, 1.915725, 7.522682], [2.582473, 3.111682, 5.809039], [9.558472, 4.256253, 5.809039], [6.521194, 0.153189, 5.738803], [1.012113, 1.154788, 5.568344], [8.027366, 2.113607, 5.809039], [2.197296, -0.122511, 14.921999], [7.347771, 4.86915, 14.921999], [4.805882, -0.109802, 14.697548], [4.793174, 2.498784, 14.921999], [4.876567, 4.960222, 14.931435], [3.567183, 1.134543, 16.631535], [6.044582, -1.354148, 16.631535], [3.523216, 6.192198, 16.657346], [6.070472, 3.683967, 16.715423], [6.090717, 6.239037, 16.631535], [4.802412, 2.384024, -0.050489], [4.818722, 4.9584, -0.041347], [2.312056, -0.113273, -0.050489], [7.338533, 4.98391, -0.050489], [4.805882, -0.109802, -0.021566], [6.070472, 3.683967, 1.703049], [6.124325, 6.213059, 1.795721], [3.541205, 1.100934, 1.795721], [6.07056, -1.320539, 1.795721], [3.581608, 6.229613, 1.691154], [7.516675, 4.850557, 3.568554], [4.805882, -0.109802, 3.77601], [9.905315, 5.245721, 3.598175], [5.103046, 4.907484, 3.598175], [2.178703, -0.291415, 3.568554], [3.085531, -0.415828, 12.782823], [7.641087, 5.757385, 12.782823], [4.499857, 1.610549, 12.782823], [3.993408, 5.257083, 12.789697], [6.070472, 3.683967, 13.007312], [4.805882, -0.109802, 10.99888], [6.86304, -1.625579, 11.072126], [3.78572, 6.993259, 11.065389], [5.819286, 5.420579, 11.072126], [2.748725, 1.405974, 11.072126], [4.051712, 5.207223, 9.264108], [6.070472, 3.683967, 9.282142], [3.020661, -0.377867, 9.298458], [7.603127, 5.692515, 9.298458], [4.537818, 1.675419, 9.298458], [5.851712, 5.452209, 7.522682], [7.804452, 3.936851, 7.491979], [4.805882, -0.109802, 7.559223], [6.83141, -1.593153, 7.522682], [3.794177, 7.008347, 7.491979], [7.598054, 5.762425, 5.738803], [4.54289, 1.605509, 5.738803], [4.113578, 5.254327, 5.809039], [6.070472, 3.683967, 5.568344], [3.090571, -0.372794, 5.738803]]}}, {"cell": "Σ5(100) twist boundary with one Ca", "site": "in place of one Cu, 0.2 Å from site 4, 12 neighbours at 2.75–2.80 Å and the next at 3.40", "energy_from_the_grain_eV": -1.231, "k_mesh": [4, 4, 2], "energy_eV": -658306.8324542019, "stress_GPa": [[-0.3913, 0.0, 0.0], [0.0, -0.3913, -0.0], [0.0, -0.0, -1.5539]], "total_site_moment_bohr_magnetons": 0.0, "start_made_by": "relaxation in the learned potential PET-OMat", "start_angstrom": {"symbols": ["Cu", "Cu", "Cu", "Cu", "Cu", "Cu", "Cu", "Cu", "Cu", "Cu", "Cu", "Cu", "Cu", "Cu", "Cu", "Cu", "Cu", "Cu", "Cu", "Cu", "Cu", "Cu", "Cu", "Cu", "Cu", "Cu", "Cu", "Cu", "Cu", "Cu", "Cu", "Cu", "Cu", "Cu", "Cu", "Cu", "Cu", "Cu", "Cu", "Cu", "Cu", "Cu", "Cu", "Cu", "Cu", "Cu", "Cu", "Cu", "Cu", "Cu", "Cu", "Cu", "Cu", "Cu", "Cu", "Cu", "Cu", "Cu", "Cu", "Cu", "Cu", "Cu", "Cu", "Cu", "Cu", "Cu", "Cu", "Cu", "Cu", "Cu", "Cu", "Cu", "Cu", "Cu", "Cu", "Cu", "Cu", "Cu", "Cu", "Cu", "Cu", "Cu", "Cu", "Cu", "Cu", "Cu", "Cu", "Cu", "Cu", "Cu", "Cu", "Cu", "Ca", "Cu", "Cu", "Cu", "Cu", "Cu", "Cu", "Cu"], "cell": [[7.587539, -2.52918, 0.0], [2.52918, 7.587539, 0.0], [0.0, 0.0, 18.470154]], "positions": [[7.253136, 2.414591, 14.985459], [2.281489, 2.337451, 14.985459], [2.276703, 4.948557, 14.763304], [9.859456, 5.030483, 14.985459], [7.405327, -0.089724, 14.973714], [8.623144, 3.668593, 16.697079], [3.517801, 3.699341, 16.697079], [6.047388, 1.133451, 16.700294], [1.012113, 1.154788, 16.767637], [8.615026, 1.178279, 16.697079], [9.857491, 4.941302, 0.013123], [7.328734, -0.098069, 0.016785], [7.342317, 2.412627, 0.013123], [2.283454, 2.426632, 0.013123], [2.276703, 4.948557, 0.019036], [1.012113, 1.154788, 1.753989], [8.608448, 1.173434, 1.800565], [8.618299, 3.675171, 1.800565], [3.522646, 3.692763, 1.800565], [6.066574, 1.151733, 1.799255], [2.253098, 2.396554, 3.50165], [2.276703, 4.948557, 3.754376], [4.783066, 2.483624, 3.594664], [7.399309, -0.086986, 3.594664], [7.312239, 2.442983, 3.50165], [8.148843, 2.094563, 12.855106], [2.601517, 3.233158, 12.855106], [9.539428, 4.134777, 12.855106], [6.518819, 0.18846, 12.824257], [1.012113, 1.154788, 13.061587], [2.276703, 4.948557, 11.050646], [4.32059, 3.453528, 11.138568], [6.326336, 1.942958, 11.115187], [8.369213, 0.37549, 11.138568], [7.820355, 3.914406, 11.138568], [6.63887, 0.171632, 9.343178], [1.012113, 1.154788, 9.351814], [8.099111, 2.197972, 9.300475], [2.498108, 3.183426, 9.300475], [9.642837, 4.184508, 9.300475], [8.158628, 0.464212, 7.39524], [2.5278, 1.493486, 7.504173], [2.276703, 4.948557, 7.546997], [4.231868, 3.242943, 7.39524], [6.409171, 2.16828, 7.504173], [2.4015, 3.254068, 5.714817], [9.739445, 4.113866, 5.714817], [6.087591, 1.171749, 5.243776], [1.012113, 1.154788, 5.481904], [8.169753, 2.29458, 5.714817], [2.206438, -0.12988, 14.973714], [7.35514, 4.878292, 14.973714], [4.805883, -0.109802, 14.751047], [4.785805, 2.489643, 14.973714], [4.887809, 4.953343, 14.985459], [3.562629, 1.131703, 16.700294], [6.049136, -1.351308, 16.700294], [3.525919, 6.189655, 16.697079], [6.070473, 3.683967, 16.767637], [6.093557, 6.234483, 16.700294], [4.794149, 2.413049, 0.016785], [4.798628, 4.955308, 0.013123], [2.283031, -0.121536, 0.016785], [7.346796, 4.954885, 0.016785], [4.805883, -0.109802, 0.03285], [6.070473, 3.683967, 1.753989], [6.074372, 6.216201, 1.799255], [3.544347, 1.150889, 1.799255], [6.067418, -1.370493, 1.799255], [3.532497, 6.1945, 1.800565], [7.357879, 4.88431, 3.594664], [4.805883, -0.109802, 3.562409], [9.887848, 4.97138, 3.50165], [4.828706, 4.924952, 3.50165], [2.212456, -0.132619, 3.594664], [3.092946, -0.408064, 12.824257], [7.633325, 5.7648, 12.824257], [4.507621, 1.603134, 12.824257], [3.992103, 5.273371, 12.855106], [6.070473, 3.683967, 13.061587], [4.805883, -0.109802, 11.003096], [6.858643, -1.630255, 11.115187], [3.771732, 6.992444, 11.138568], [5.814609, 5.424977, 11.115187], [2.753123, 1.410651, 11.115187], [4.041834, 5.169962, 9.300475], [6.070473, 3.683967, 9.351814], [2.972895, -0.391237, 9.343178], [7.616497, 5.644749, 9.343178], [4.524448, 1.723185, 9.343178], [5.731774, 5.199654, 7.504173], [7.909077, 4.124991, 7.39524], [4.805883, -0.109802, 7.300835], [7.083965, -1.71309, 7.504173], [3.982317, 6.903722, 7.39524], [8.616614, 6.196028, 5.243776], [3.524331, 1.171906, 5.243776], [3.971192, 5.073354, 5.714817], [6.070473, 3.683967, 5.481904], [3.524174, -1.391354, 5.243776]]}, "relaxed_by_dft_angstrom": {"symbols": ["Cu", "Cu", "Cu", "Cu", "Cu", "Cu", "Cu", "Cu", "Cu", "Cu", "Cu", "Cu", "Cu", "Cu", "Cu", "Cu", "Cu", "Cu", "Cu", "Cu", "Cu", "Cu", "Cu", "Cu", "Cu", "Cu", "Cu", "Cu", "Cu", "Cu", "Cu", "Cu", "Cu", "Cu", "Cu", "Cu", "Cu", "Cu", "Cu", "Cu", "Cu", "Cu", "Cu", "Cu", "Cu", "Cu", "Cu", "Cu", "Cu", "Cu", "Cu", "Cu", "Cu", "Cu", "Cu", "Cu", "Cu", "Cu", "Cu", "Cu", "Cu", "Cu", "Cu", "Cu", "Cu", "Cu", "Cu", "Cu", "Cu", "Cu", "Cu", "Cu", "Cu", "Cu", "Cu", "Cu", "Cu", "Cu", "Cu", "Cu", "Cu", "Cu", "Cu", "Cu", "Cu", "Cu", "Cu", "Cu", "Cu", "Cu", "Cu", "Cu", "Ca", "Cu", "Cu", "Cu", "Cu", "Cu", "Cu", "Cu"], "cell": [[7.587539, -2.52918, 0.0], [2.52918, 7.587539, 0.0], [0.0, 0.0, 18.470154]], "positions": [[7.254697, 2.413188, 14.984308], [2.282892, 2.339012, 14.984308], [2.276703, 4.948557, 14.764151], [9.858053, 5.028922, 14.984308], [7.404459, -0.092322, 14.976426], [8.620066, 3.667499, 16.695087], [3.52088, 3.700435, 16.695087], [6.047004, 1.135155, 16.70189], [1.012113, 1.154788, 16.769839], [8.61612, 1.175201, 16.695087], [9.855985, 4.940516, 0.010645], [7.328956, -0.095502, 0.017479], [7.343104, 2.41112, 0.010645], [2.28496, 2.427419, 0.010645], [2.276703, 4.948557, 0.013894], [1.012113, 1.154788, 1.749184], [8.609416, 1.174367, 1.796685], [8.619232, 3.674203, 1.796685], [3.521713, 3.693731, 1.796685], [6.066829, 1.1536, 1.798272], [2.252006, 2.399828, 3.500057], [2.276703, 4.948557, 3.752188], [4.78716, 2.479295, 3.581923], [7.39498, -0.09108, 3.581923], [7.315512, 2.444074, 3.500057], [8.149089, 2.09618, 12.85552], [2.5999, 3.233404, 12.85552], [9.541045, 4.13453, 12.85552], [6.519173, 0.190037, 12.828554], [1.012113, 1.154788, 13.057434], [2.276703, 4.948557, 11.046778], [4.316218, 3.453777, 11.140413], [6.323673, 1.942967, 11.120295], [8.369462, 0.379862, 11.140413], [7.824727, 3.914157, 11.140413], [6.641504, 0.176522, 9.351808], [1.012113, 1.154788, 9.357087], [8.095144, 2.203363, 9.301113], [2.492717, 3.179459, 9.301113], [9.648228, 4.188476, 9.301113], [8.155096, 0.47393, 7.405961], [2.512662, 1.492659, 7.501826], [2.276703, 4.948557, 7.553473], [4.222151, 3.239411, 7.405961], [6.408344, 2.183418, 7.501826], [2.391174, 3.254424, 5.719585], [9.749772, 4.113511, 5.719585], [6.094341, 1.175122, 5.233343], [1.012113, 1.154788, 5.473809], [8.170108, 2.304907, 5.719585], [2.207306, -0.127282, 14.976426], [7.352542, 4.87916, 14.976426], [4.805883, -0.109802, 14.753347], [4.788403, 2.488774, 14.976426], [4.886248, 4.954746, 14.984308], [3.560925, 1.131319, 16.70189], [6.05084, -1.350924, 16.70189], [3.524825, 6.192734, 16.695087], [6.070473, 3.683967, 16.769839], [6.093941, 6.232779, 16.70189], [4.791582, 2.413271, 0.017479], [4.797842, 4.956814, 0.010645], [2.282809, -0.124103, 0.017479], [7.349363, 4.954663, 0.017479], [4.805883, -0.109802, 0.034503], [6.070473, 3.683967, 1.749184], [6.074116, 6.214335, 1.798272], [3.542481, 1.151144, 1.798272], [6.069285, -1.370749, 1.798272], [3.531529, 6.193567, 1.796685], [7.353785, 4.888639, 3.581923], [4.805883, -0.109802, 3.563115], [9.888939, 4.968107, 3.500057], [4.825433, 4.92386, 3.500057], [2.216785, -0.128525, 3.581923], [3.092592, -0.409642, 12.828554], [7.634902, 5.764447, 12.828554], [4.506043, 1.603488, 12.828554], [3.991856, 5.271754, 12.85552], [6.070473, 3.683967, 13.057434], [4.805883, -0.109802, 11.006954], [6.858652, -1.627592, 11.120295], [3.771483, 6.988072, 11.140413], [5.817273, 5.424967, 11.120295], [2.753113, 1.407988, 11.120295], [4.045802, 5.164571, 9.301113], [6.070473, 3.683967, 9.357087], [2.970262, -0.396127, 9.351808], [7.621387, 5.642116, 9.351808], [4.519558, 1.725819, 9.351808], [5.732601, 5.184517, 7.501826], [7.918795, 4.128524, 7.405961], [4.805883, -0.109802, 7.300047], [7.099103, -1.712264, 7.501826], [3.98585, 6.894005, 7.405961], [8.619987, 6.189278, 5.233343], [3.520959, 1.178656, 5.233343], [3.970837, 5.063028, 5.719585], [6.070473, 3.683967, 5.473809], [3.517424, -1.394726, 5.233343]]}}], "run_times": ["r²SCAN equation of state in the DFT code (1 atoms): 16 s on 16 vCPUs (Intel Xeon).", "vibrations with the learned potential PET-OMat (108 atoms): 66 s on 16 vCPUs (Intel Xeon).", "search for sites, and vibrations, with the learned potential PET-OMat, 4 runs (88 to 108 atoms): 98 to 257 s each on 16 vCPUs (AMD EPYC, Intel Xeon).", "r²SCAN relaxation, 14 runs (88 to 108 atoms): 35 to 866 s each on 16 vCPUs (AMD EPYC, Intel Xeon).", "search for the boundary's structure with the learned potential PET-OMat, 3 runs (88 to 100 atoms): 44 to 54 s each on 16 vCPUs (Intel Xeon)."]}